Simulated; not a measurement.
{"material": "N in Ru at 400 K", "family": "solutes at the grain boundaries of liners, plugs and other chip metals", "design": {"metal": "Ru", "solute": "N", "kelvin": 400}, "subject": "A solute's segregation to high-angle grain boundaries of a metal", "method": "The DFT code: r²SCAN with PAW at 420 eV and Gaussian smearing of 0.2 eV, extrapolated to none, with spin where the host is Co, and a starting spin on solutes that may keep one. One solute lies in a crystal of 96 to 128 atoms, or at one of three high-angle boundaries in a periodic bicrystal of 80 to 112. The learned potential PET-OMat (or PET-MAD, for Ti, and for O and F in Co, Mo and W) picks up to four sites at each, and DFT relaxes them. The boundaries' widths, the harmonic vibrations and the thermal expansion come from such a potential. White and Coghlan's isotherm combines the sites. Each energy is corrected, from DFT's stress, for the strain that the cell would release if the grain could swell or the boundary widen. The boundary's stiffness is the potential's.", "check_against_measurements": {"summary": "No usable free energy of one solute was found measured in any of these metals, so the checks are on others. On fourteen pairs in Cu, Ni, Al, Pt and Nb, the change between two solutes was 0.28 eV off, against 0.46 for predicting no change, and on ten in Fe it was 0.55 against 0.35, mostly since P and S were 1.1 and 0.7 eV too strong, with nearly every large change in the right direction. The measured values were about 0.6 of ours, so the error grows with the strength. Four pairs in hcp metals were checked, which is too few for a verdict. Ca and Y in Mg (−0.37 and −0.25 eV) were near the −0.32 and −0.27 that we derived from single boundaries' profiles (Mouhib 2024, whose own value from the peak is about −0.16, and Robson 2016). Co and Cr in Zr were too strong by 1.2 and 0.5 eV, against tracer diffusion's −0.07 and 0 (Corvalán Moya 2007), and the cause is unchecked. In an as-grown Ru film, which needn't be at equilibrium, one impurity that segregates in our calculation wasn't enriched at the boundaries (Wang and co-workers). Nothing checks the deepest site or the added volume, and the clean boundaries' energies, which the reports print, failed a check against hot metals, by threefold in W and Mo.", "properties": {"free energy of segregation to the boundaries": {"bar": "unchecked", "least_change_taken_as_resolved": "0.7 eV"}}, "failed": {"a clean boundary's energy": "an error in a change of 0.60 in the logarithm, against a bar of 0.30 and 0.50 for predicting no change"}}, "limits": "Three ordered boundaries stand for a polycrystal's. The sites fill independently, so solutes neither attract nor repel one another, beyond their own images 5 to 10 Å away. Whether the solute would dissolve or precipitate isn't tested. A site is set aside if the boundary rebuilds around it and stays so without the solute. In the small cell one grain can slide about 1 Å towards a solute. Such sites are kept, and their number is rough. A solute with no preference comes out near −0.05 eV, since the sites that are counted can make several monolayers. The boundaries in Ti, hcp Co and Au include twins or other boundaries of low energy, since some that are more general rebuild in the potential. r²SCAN in the DFT code gives hcp Co a fault of −75 mJ/m², against a measured 27 (Korner 1983), and magnetises Pd, which is held nonmagnetic here. The causes are unchecked. A solute with spin starts from one state in each cell, and no lower one is sought. In test cells of non-magnetic metals, of which only Cu's had a grain boundary, other starts lowered none by more than 0.13 eV, except Co in Au (0.7 eV). At the twist boundaries of Ti and hcp Co, the k-mesh lacks some of the cell's symmetry along its long axis, which the DFT code may warn of. The effect wasn't measured.", "values": [{"property": "volume that one dissolved atom adds", "value": 8.052, "unit": "Å³"}, {"property": "free energy of segregation to the boundaries", "value": -1.233, "unit": "eV"}, {"property": "segregation energy at the deepest site that was calculated", "value": -2.051, "unit": "eV"}], "free_energy_of_segregation_eV_by_kelvin": {"400": -1.233, "500": -1.199, "600": -1.166, "700": -1.135, "800": -1.106, "900": -1.079}, "report": "Ru is hcp here, with a = 2.704 Å, c = 4.262 Å and a bulk modulus of 339 GPa.\nIn the grain, N (interstitial, 6 neighbours at 2.01 Å and the next at 3.35) changes the volume by +8.05 Å³, or +60% of one Ru atom's. The learned potential PET-OMat relaxed that cell, and r²SCAN relaxed it further.\nAnother site there (interstitial, 4 neighbours at 1.84–1.87 Å and the next at 2.81) is 0.09 eV higher.\nThe energy to move one N from the grain to each site, without vibrations, so that a negative one attracts it. The learned potential PET-OMat picked and first relaxed these sites, and r²SCAN in the DFT code relaxed them further wherever its forces asked for that. A site's number names a place in that clean boundary, and is the same for every solute in this metal. Its count can take in other sites that are nearly alike.\n  Σ7(21-30) tilt, clean 1.90 J/m² at 0 K:\n    -1.43 eV, counted as 6.6 sites/nm² (interstitial, 5 neighbours at 1.95–2.06 Å and the next at 2.57)\n    -1.37 eV, counted as 6.6 sites/nm² (interstitial, 4 neighbours at 1.95–2.00 Å and the next at 2.46)\n    -1.09 eV, counted as 6.6 sites/nm² (interstitial, 6 neighbours at 2.01–2.17 Å and the next at 2.69)\n  (11-22) twin, clean 0.77 J/m² at 0 K:\n    -0.74 eV, counted as 8.5 sites/nm² (interstitial, 6 neighbours at 2.04–2.17 Å and the next at 2.69)\n    -0.69 eV, counted as 8.5 sites/nm² (interstitial, with like sites only 2.60 Å apart, 5 neighbours at 1.91–1.98 Å and the next at 3.07)\n    -0.45 eV, counted as 8.5 sites/nm² (interstitial, 5 neighbours at 1.93–2.03 Å and the next at 2.71)\n  Σ7(0001) twist, clean 1.19 J/m² at 0 K:\n    -2.05 eV, counted as 2.3 sites/nm² (interstitial, 6 neighbours at 2.04–2.05 Å and the next at 3.31)\nTo the three boundaries together, at 400 K and a quarter of a monolayer, the free energy of segregation is -1.23 eV. It would be -1.31 without the vibrations and thermal expansion, which are the learned potential's, on the structures that it relaxed.", "cells": [{"cell": "clean grain", "k_mesh": [5, 5, 5], "energy_eV": -565507.420461315, "stress_GPa": [[-0.1759, 0.0, -0.0], [0.0, -0.1759, -0.0], [-0.0, -0.0, -0.1115]], "total_site_moment_bohr_magnetons": 0.0, "start_made_by": "the ideal lattice", "start_angstrom": {"symbols": ["Ru", "Ru", "Ru", "Ru", "Ru", "Ru", "Ru", "Ru", "Ru", "Ru", "Ru", "Ru", "Ru", "Ru", "Ru", "Ru", "Ru", "Ru", "Ru", "Ru", "Ru", "Ru", "Ru", "Ru", "Ru", "Ru", "Ru", "Ru", "Ru", "Ru", "Ru", "Ru", "Ru", "Ru", "Ru", "Ru", "Ru", "Ru", "Ru", "Ru", "Ru", "Ru", "Ru", "Ru", "Ru", "Ru", "Ru", "Ru", "Ru", "Ru", "Ru", "Ru", "Ru", "Ru", "Ru", "Ru", "Ru", "Ru", "Ru", "Ru", "Ru", "Ru", "Ru", "Ru", "Ru", "Ru", "Ru", "Ru", "Ru", "Ru", "Ru", "Ru", "Ru", "Ru", "Ru", "Ru", "Ru", "Ru", "Ru", "Ru", "Ru", "Ru", "Ru", "Ru", "Ru", "Ru", "Ru", "Ru", "Ru", "Ru", "Ru", "Ru", "Ru", "Ru", "Ru", "Ru"], "cell": [[10.8148, 0.0, 0.0], [-5.4074, 9.365892, 0.0], [0.0, 0.0, 12.7848]], "positions": [[0.0, 0.0, 0.0], [0.0, 1.560982, 2.1308], [0.0, 0.0, 4.2616], [0.0, 1.560982, 6.3924], [0.0, 0.0, 8.5232], [0.0, 1.560982, 10.654], [-1.35185, 2.341473, 0.0], [-1.35185, 3.902455, 2.1308], [-1.35185, 2.341473, 4.2616], [-1.35185, 3.902455, 6.3924], [-1.35185, 2.341473, 8.5232], [-1.35185, 3.902455, 10.654], [-2.7037, 4.682946, 0.0], [-2.7037, 6.243928, 2.1308], [-2.7037, 4.682946, 4.2616], [-2.7037, 6.243928, 6.3924], [-2.7037, 4.682946, 8.5232], [-2.7037, 6.243928, 10.654], [-4.05555, 7.024419, 0.0], [-4.05555, 8.585401, 2.1308], [-4.05555, 7.024419, 4.2616], [-4.05555, 8.585401, 6.3924], [-4.05555, 7.024419, 8.5232], [-4.05555, 8.585401, 10.654], [2.7037, 0.0, 0.0], [2.7037, 1.560982, 2.1308], [2.7037, 0.0, 4.2616], [2.7037, 1.560982, 6.3924], [2.7037, 0.0, 8.5232], [2.7037, 1.560982, 10.654], [1.35185, 2.341473, 0.0], [1.35185, 3.902455, 2.1308], [1.35185, 2.341473, 4.2616], [1.35185, 3.902455, 6.3924], [1.35185, 2.341473, 8.5232], [1.35185, 3.902455, 10.654], [0.0, 4.682946, 0.0], [0.0, 6.243928, 2.1308], [0.0, 4.682946, 4.2616], [0.0, 6.243928, 6.3924], [0.0, 4.682946, 8.5232], [0.0, 6.243928, 10.654], [-1.35185, 7.024419, 0.0], [-1.35185, 8.585401, 2.1308], [-1.35185, 7.024419, 4.2616], [-1.35185, 8.585401, 6.3924], [-1.35185, 7.024419, 8.5232], [-1.35185, 8.585401, 10.654], [5.4074, 0.0, 0.0], [5.4074, 1.560982, 2.1308], [5.4074, 0.0, 4.2616], [5.4074, 1.560982, 6.3924], [5.4074, 0.0, 8.5232], [5.4074, 1.560982, 10.654], [4.05555, 2.341473, 0.0], [4.05555, 3.902455, 2.1308], [4.05555, 2.341473, 4.2616], [4.05555, 3.902455, 6.3924], [4.05555, 2.341473, 8.5232], [4.05555, 3.902455, 10.654], [2.7037, 4.682946, 0.0], [2.7037, 6.243928, 2.1308], [2.7037, 4.682946, 4.2616], [2.7037, 6.243928, 6.3924], [2.7037, 4.682946, 8.5232], [2.7037, 6.243928, 10.654], [1.35185, 7.024419, 0.0], [1.35185, 8.585401, 2.1308], [1.35185, 7.024419, 4.2616], [1.35185, 8.585401, 6.3924], [1.35185, 7.024419, 8.5232], [1.35185, 8.585401, 10.654], [8.1111, 0.0, 0.0], [8.1111, 1.560982, 2.1308], [8.1111, 0.0, 4.2616], [8.1111, 1.560982, 6.3924], [8.1111, 0.0, 8.5232], [8.1111, 1.560982, 10.654], [6.75925, 2.341473, 0.0], [6.75925, 3.902455, 2.1308], [6.75925, 2.341473, 4.2616], [6.75925, 3.902455, 6.3924], [6.75925, 2.341473, 8.5232], [6.75925, 3.902455, 10.654], [5.4074, 4.682946, 0.0], [5.4074, 6.243928, 2.1308], [5.4074, 4.682946, 4.2616], [5.4074, 6.243928, 6.3924], [5.4074, 4.682946, 8.5232], [5.4074, 6.243928, 10.654], [4.05555, 7.024419, 0.0], [4.05555, 8.585401, 2.1308], [4.05555, 7.024419, 4.2616], [4.05555, 8.585401, 6.3924], [4.05555, 7.024419, 8.5232], [4.05555, 8.585401, 10.654]]}, "relaxed_by_dft_angstrom": {"symbols": ["Ru", "Ru", "Ru", "Ru", "Ru", "Ru", "Ru", "Ru", "Ru", "Ru", "Ru", "Ru", "Ru", "Ru", "Ru", "Ru", "Ru", "Ru", "Ru", "Ru", "Ru", "Ru", "Ru", "Ru", "Ru", "Ru", "Ru", "Ru", "Ru", "Ru", "Ru", "Ru", "Ru", "Ru", "Ru", "Ru", "Ru", "Ru", "Ru", "Ru", "Ru", "Ru", "Ru", "Ru", "Ru", "Ru", "Ru", "Ru", "Ru", "Ru", "Ru", "Ru", "Ru", "Ru", "Ru", "Ru", "Ru", "Ru", "Ru", "Ru", "Ru", "Ru", "Ru", "Ru", "Ru", "Ru", "Ru", "Ru", "Ru", "Ru", "Ru", "Ru", "Ru", "Ru", "Ru", "Ru", "Ru", "Ru", "Ru", "Ru", "Ru", "Ru", "Ru", "Ru", "Ru", "Ru", "Ru", "Ru", "Ru", "Ru", "Ru", "Ru", "Ru", "Ru", "Ru", "Ru"], "cell": [[10.8148, 0.0, 0.0], [-5.4074, 9.365892, 0.0], [0.0, 0.0, 12.7848]], "positions": [[-0.0, -0.0, -0.0], [0.0, 1.560982, 2.1308], [-0.0, -0.0, 4.2616], [0.0, 1.560982, 6.3924], [-0.0, -0.0, 8.5232], [0.0, 1.560982, 10.654], [-1.35185, 2.341473, -0.0], [-1.35185, 3.902455, 2.1308], [-1.35185, 2.341473, 4.2616], [-1.35185, 3.902455, 6.3924], [-1.35185, 2.341473, 8.5232], [-1.35185, 3.902455, 10.654], [-2.7037, 4.682946, -0.0], [-2.7037, 6.243928, 2.1308], [-2.7037, 4.682946, 4.2616], [-2.7037, 6.243928, 6.3924], [-2.7037, 4.682946, 8.5232], [-2.7037, 6.243928, 10.654], [-4.05555, 7.024419, -0.0], [-4.05555, 8.585401, 2.1308], [-4.05555, 7.024419, 4.2616], [-4.05555, 8.585401, 6.3924], [-4.05555, 7.024419, 8.5232], [-4.05555, 8.585401, 10.654], [2.7037, -0.0, -0.0], [2.7037, 1.560982, 2.1308], [2.7037, -0.0, 4.2616], [2.7037, 1.560982, 6.3924], [2.7037, -0.0, 8.5232], [2.7037, 1.560982, 10.654], [1.35185, 2.341473, -0.0], [1.35185, 3.902455, 2.1308], [1.35185, 2.341473, 4.2616], [1.35185, 3.902455, 6.3924], [1.35185, 2.341473, 8.5232], [1.35185, 3.902455, 10.654], [-0.0, 4.682946, -0.0], [0.0, 6.243928, 2.1308], [-0.0, 4.682946, 4.2616], [0.0, 6.243928, 6.3924], [-0.0, 4.682946, 8.5232], [0.0, 6.243928, 10.654], [-1.35185, 7.024419, -0.0], [-1.35185, 8.585401, 2.1308], [-1.35185, 7.024419, 4.2616], [-1.35185, 8.585401, 6.3924], [-1.35185, 7.024419, 8.5232], [-1.35185, 8.585401, 10.654], [5.4074, -0.0, -0.0], [5.4074, 1.560982, 2.1308], [5.4074, -0.0, 4.2616], [5.4074, 1.560982, 6.3924], [5.4074, -0.0, 8.5232], [5.4074, 1.560982, 10.654], [4.05555, 2.341473, -0.0], [4.05555, 3.902455, 2.1308], [4.05555, 2.341473, 4.2616], [4.05555, 3.902455, 6.3924], [4.05555, 2.341473, 8.5232], [4.05555, 3.902455, 10.654], [2.7037, 4.682946, -0.0], [2.7037, 6.243928, 2.1308], [2.7037, 4.682946, 4.2616], [2.7037, 6.243928, 6.3924], [2.7037, 4.682946, 8.5232], [2.7037, 6.243928, 10.654], [1.35185, 7.024419, -0.0], [1.35185, 8.585401, 2.1308], [1.35185, 7.024419, 4.2616], [1.35185, 8.585401, 6.3924], [1.35185, 7.024419, 8.5232], [1.35185, 8.585401, 10.654], [8.1111, -0.0, -0.0], [8.1111, 1.560982, 2.1308], [8.1111, -0.0, 4.2616], [8.1111, 1.560982, 6.3924], [8.1111, -0.0, 8.5232], [8.1111, 1.560982, 10.654], [6.75925, 2.341473, -0.0], [6.75925, 3.902455, 2.1308], [6.75925, 2.341473, 4.2616], [6.75925, 3.902455, 6.3924], [6.75925, 2.341473, 8.5232], [6.75925, 3.902455, 10.654], [5.4074, 4.682946, -0.0], [5.4074, 6.243928, 2.1308], [5.4074, 4.682946, 4.2616], [5.4074, 6.243928, 6.3924], [5.4074, 4.682946, 8.5232], [5.4074, 6.243928, 10.654], [4.05555, 7.024419, -0.0], [4.05555, 8.585401, 2.1308], [4.05555, 7.024419, 4.2616], [4.05555, 8.585401, 6.3924], [4.05555, 7.024419, 8.5232], [4.05555, 8.585401, 10.654]]}}, {"cell": "grain with one N", "site": "interstitial, 6 neighbours at 2.01 Å and the next at 3.35", "energy_from_the_grain_eV": 0.0, "k_mesh": [5, 5, 5], "energy_eV": -565890.283747511, "stress_GPa": [[-2.2968, -0.0, -0.0], [-0.0, -2.2968, -0.0], [-0.0, -0.0, -2.1912]], "total_site_moment_bohr_magnetons": 0.0, "start_made_by": "relaxation in the learned potential PET-OMat", "start_angstrom": {"symbols": ["Ru", "Ru", "Ru", "Ru", "Ru", "Ru", "Ru", "Ru", "Ru", "Ru", "Ru", "Ru", "Ru", "Ru", "Ru", "Ru", "Ru", "Ru", "Ru", "Ru", "Ru", "Ru", "Ru", "Ru", "Ru", "Ru", "Ru", "Ru", "Ru", "Ru", "Ru", "Ru", "Ru", "Ru", "Ru", "Ru", "Ru", "Ru", "Ru", "Ru", "Ru", "Ru", "Ru", "Ru", "Ru", "Ru", "Ru", "Ru", "Ru", "Ru", "Ru", "Ru", "Ru", "Ru", "Ru", "Ru", "Ru", "Ru", "Ru", "Ru", "Ru", "Ru", "Ru", "Ru", "Ru", "Ru", "Ru", "Ru", "Ru", "Ru", "Ru", "Ru", "Ru", "Ru", "Ru", "Ru", "Ru", "Ru", "Ru", "Ru", "Ru", "Ru", "Ru", "Ru", "Ru", "Ru", "Ru", "Ru", "Ru", "Ru", "Ru", "Ru", "Ru", "Ru", "Ru", "Ru", "N"], "cell": [[10.8148, 0.0, 0.0], [-5.4074, 9.365892, 0.0], [0.0, 0.0, 12.7848]], "positions": [[-0.094948, -0.051203, -0.022202], [-0.094948, 1.619964, 2.162514], [-0.0063, -2.1e-05, 4.286045], [-0.001002, 1.565724, 6.399098], [-0.001002, 0.003037, 8.526014], [-0.0063, 1.568782, 10.639067], [-1.386409, 2.365589, -0.024414], [-1.349006, 3.898512, 2.139923], [-1.359171, 2.349863, 4.286785], [-1.353159, 3.909384, 6.402269], [-1.353055, 2.346332, 8.525613], [-1.354957, 3.910276, 10.648688], [-2.696881, 4.690499, 0.005672], [-2.708824, 6.253787, 2.139923], [-2.702807, 4.687078, 4.269168], [-2.701486, 6.244754, 6.402269], [-2.705088, 4.68576, 8.525125], [-2.701612, 6.242751, 10.648688], [-4.055076, 6.987857, -0.024414], [-4.055076, 8.479106, 2.162514], [-4.055076, 7.019307, 4.286785], [-4.055076, 8.587586, 6.399098], [-4.055076, 7.02637, 8.525613], [-4.055076, 8.581469, 10.639067], [2.799596, -0.051203, -0.022202], [2.799596, 1.619964, 2.162514], [2.710948, -2.1e-05, 4.286045], [2.70565, 1.565724, 6.399098], [2.70565, 0.003037, 8.526014], [2.710948, 1.568782, 10.639067], [1.352324, 2.455547, -0.022202], [1.352324, 3.946797, 2.164726], [1.352324, 2.353184, 4.286045], [1.352324, 3.908283, 6.399499], [1.352324, 2.347067, 8.526014], [1.352324, 3.915346, 10.638326], [0.006072, 4.680867, 0.000389], [-0.005871, 6.244154, 2.13464], [-0.00114, 4.691903, 4.276423], [0.002336, 6.248893, 6.399987], [-0.001266, 4.689899, 8.522842], [5.5e-05, 6.247576, 10.655943], [-1.353746, 7.036141, 0.000389], [-1.316344, 8.569065, 2.164726], [-1.347795, 7.024377, 4.276423], [-1.349697, 8.588321, 6.399499], [-1.349593, 7.025269, 8.522842], [-1.343581, 8.58479, 10.638326], [5.399905, 0.002026, 0.000389], [5.399905, 1.566735, 2.139923], [5.413069, 0.002754, 4.276423], [5.411397, 1.564896, 6.402269], [5.411397, 0.003865, 8.522842], [5.413069, 1.566007, 10.648688], [4.091056, 2.365589, -0.024414], [4.053654, 3.898512, 2.139923], [4.063819, 2.349863, 4.286785], [4.057807, 3.909384, 6.402269], [4.057703, 2.346332, 8.525613], [4.059605, 3.910276, 10.648688], [2.698576, 4.680867, 0.000389], [2.710519, 6.244154, 2.13464], [2.705788, 4.691903, 4.276423], [2.702312, 6.248893, 6.399987], [2.705914, 4.689899, 8.522842], [2.704593, 6.247576, 10.655943], [1.352324, 7.028309, 0.002348], [1.352324, 8.596618, 2.13464], [1.352324, 7.028309, 4.270299], [1.352324, 8.58714, 6.399987], [1.352324, 7.028309, 8.528379], [1.352324, 8.589775, 10.655943], [8.119542, 0.002026, 0.000389], [8.119542, 1.566735, 2.139923], [8.106379, 0.002754, 4.276423], [8.10805, 1.564896, 6.402269], [8.10805, 0.003865, 8.522842], [8.106379, 1.566007, 10.648688], [6.759724, 2.338036, 0.005672], [6.759724, 3.906345, 2.137964], [6.759724, 2.344879, 4.269168], [6.759724, 3.906345, 6.396733], [6.759724, 2.347513, 8.525125], [6.759724, 3.906345, 10.654813], [5.401529, 4.690499, 0.005672], [5.413472, 6.253787, 2.139923], [5.407455, 4.687078, 4.269168], [5.406134, 6.244754, 6.402269], [5.409736, 4.68576, 8.525125], [5.40626, 6.242751, 10.648688], [4.058394, 7.036141, 0.000389], [4.020991, 8.569065, 2.164726], [4.052443, 7.024377, 4.276423], [4.054345, 8.588321, 6.399499], [4.054241, 7.025269, 8.522842], [4.048229, 8.58479, 10.638326], [1.352324, 0.784381, 1.070156]]}, "relaxed_by_dft_angstrom": {"symbols": ["Ru", "Ru", "Ru", "Ru", "Ru", "Ru", "Ru", "Ru", "Ru", "Ru", "Ru", "Ru", "Ru", "Ru", "Ru", "Ru", "Ru", "Ru", "Ru", "Ru", "Ru", "Ru", "Ru", "Ru", "Ru", "Ru", "Ru", "Ru", "Ru", "Ru", "Ru", "Ru", "Ru", "Ru", "Ru", "Ru", "Ru", "Ru", "Ru", "Ru", "Ru", "Ru", "Ru", "Ru", "Ru", "Ru", "Ru", "Ru", "Ru", "Ru", "Ru", "Ru", "Ru", "Ru", "Ru", "Ru", "Ru", "Ru", "Ru", "Ru", "Ru", "Ru", "Ru", "Ru", "Ru", "Ru", "Ru", "Ru", "Ru", "Ru", "Ru", "Ru", "Ru", "Ru", "Ru", "Ru", "Ru", "Ru", "Ru", "Ru", "Ru", "Ru", "Ru", "Ru", "Ru", "Ru", "Ru", "Ru", "Ru", "Ru", "Ru", "Ru", "Ru", "Ru", "Ru", "Ru", "N"], "cell": [[10.8148, 0.0, 0.0], [-5.4074, 9.365892, 0.0], [0.0, 0.0, 12.7848]], "positions": [[-0.101329, -0.054887, -0.030086], [-0.101329, 1.623648, 2.170397], [-0.004871, 0.000804, 4.283491], [4.5e-05, 1.565119, 6.398034], [4.5e-05, 0.003642, 8.527077], [-0.004871, 1.567957, 10.641621], [-1.388317, 2.366691, -0.02179], [-1.348975, 3.893821, 2.137985], [-1.362044, 2.351522, 4.294298], [-1.353795, 3.909329, 6.402337], [-1.353969, 2.34686, 8.526285], [-1.354427, 3.910045, 10.650613], [-2.698664, 4.68947, 0.006373], [-2.712872, 6.256159, 2.137985], [-2.701836, 4.687638, 4.269599], [-2.701851, 6.244231, 6.402337], [-2.705853, 4.685319, 8.528808], [-2.701546, 6.243325, 10.650613], [-4.055076, 6.985653, -0.02179], [-4.055076, 8.471738, 2.170397], [-4.055076, 7.015991, 4.294298], [-4.055076, 8.588796, 6.398034], [-4.055076, 7.025315, 8.526285], [-4.055076, 8.583119, 10.641621], [2.805977, -0.054887, -0.030086], [2.805977, 1.623648, 2.170397], [2.709519, 0.000804, 4.283491], [2.704602, 1.565119, 6.398034], [2.704602, 0.003642, 8.527077], [2.709519, 1.567957, 10.641621], [1.352324, 2.462915, -0.030086], [1.352324, 3.949001, 2.162101], [1.352324, 2.351534, 4.283491], [1.352324, 3.909339, 6.398827], [1.352324, 2.345857, 8.527077], [1.352324, 3.918663, 10.630814], [0.01012, 4.678495, 0.002327], [-0.004088, 6.245184, 2.133938], [-0.001206, 4.691328, 4.274498], [0.003101, 6.249334, 6.396303], [-0.000901, 4.690422, 8.522775], [-0.000916, 6.247015, 10.655513], [-1.353777, 7.040833, 0.002327], [-1.314435, 8.567963, 2.162101], [-1.348325, 7.024608, 4.274498], [-1.348783, 8.587794, 6.398827], [-1.348958, 7.025324, 8.522775], [-1.340708, 8.583132, 10.630814], [5.395828, -0.000293, 0.002327], [5.395828, 1.569055, 2.137985], [5.412604, 0.003098, 4.274498], [5.411668, 1.565474, 6.402337], [5.411668, 0.003287, 8.522775], [5.412604, 1.565663, 10.650613], [4.092965, 2.366691, -0.02179], [4.053623, 3.893821, 2.137985], [4.066692, 2.351522, 4.294298], [4.058442, 3.909329, 6.402337], [4.058617, 2.34686, 8.526285], [4.059075, 3.910045, 10.650613], [2.694528, 4.678495, 0.002327], [2.708736, 6.245184, 2.133938], [2.705854, 4.691328, 4.274498], [2.701547, 6.249334, 6.396303], [2.705549, 4.690422, 8.522775], [2.705564, 6.247015, 10.655513], [1.352324, 7.028309, 0.000638], [1.352324, 8.594558, 2.133938], [1.352324, 7.028309, 4.262853], [1.352324, 8.586257, 6.396303], [1.352324, 7.028309, 8.529621], [1.352324, 8.590896, 10.655513], [8.12362, -0.000293, 0.002327], [8.12362, 1.569055, 2.137985], [8.106844, 0.003098, 4.274498], [8.10778, 1.565474, 6.402337], [8.10778, 0.003287, 8.522775], [8.106844, 1.565663, 10.650613], [6.759724, 2.340095, 0.006373], [6.759724, 3.906345, 2.139673], [6.759724, 2.343757, 4.269599], [6.759724, 3.906345, 6.395491], [6.759724, 2.348396, 8.528808], [6.759724, 3.906345, 10.662259], [5.403312, 4.68947, 0.006373], [5.41752, 6.256159, 2.137985], [5.406484, 4.687638, 4.269599], [5.406499, 6.244231, 6.402337], [5.410501, 4.685319, 8.528808], [5.406194, 6.243325, 10.650613], [4.058425, 7.040833, 0.002327], [4.019083, 8.567963, 2.162101], [4.052973, 7.024608, 4.274498], [4.053431, 8.587794, 6.398827], [4.053605, 7.025324, 8.522775], [4.045356, 8.583132, 10.630814], [1.352324, 0.784381, 1.070156]]}}, {"cell": "grain with one N", "site": "interstitial, 4 neighbours at 1.84–1.87 Å and the next at 2.81", "energy_from_the_grain_eV": 0.093, "k_mesh": [5, 5, 5], "energy_eV": -565890.1538849185, "stress_GPa": [[-2.4426, -0.0, -0.0], [-0.0, -2.4426, -0.0], [-0.0, -0.0, -3.8234]], "total_site_moment_bohr_magnetons": 0.0, "start_made_by": "relaxation in the learned potential PET-OMat", "start_angstrom": {"symbols": ["Ru", "Ru", "Ru", "Ru", "Ru", "Ru", "Ru", "Ru", "Ru", "Ru", "Ru", "Ru", "Ru", "Ru", "Ru", "Ru", "Ru", "Ru", "Ru", "Ru", "Ru", "Ru", "Ru", "Ru", "Ru", "Ru", "Ru", "Ru", "Ru", "Ru", "Ru", "Ru", "Ru", "Ru", "Ru", "Ru", "Ru", "Ru", "Ru", "Ru", "Ru", "Ru", "Ru", "Ru", "Ru", "Ru", "Ru", "Ru", "Ru", "Ru", "Ru", "Ru", "Ru", "Ru", "Ru", "Ru", "Ru", "Ru", "Ru", "Ru", "Ru", "Ru", "Ru", "Ru", "Ru", "Ru", "Ru", "Ru", "Ru", "Ru", "Ru", "Ru", "Ru", "Ru", "Ru", "Ru", "Ru", "Ru", "Ru", "Ru", "Ru", "Ru", "Ru", "Ru", "Ru", "Ru", "Ru", "Ru", "Ru", "Ru", "Ru", "Ru", "Ru", "Ru", "Ru", "Ru", "N"], "cell": [[10.8148, 0.0, 0.0], [-5.4074, 9.365892, 0.0], [0.0, 0.0, 12.7848]], "positions": [[0.000474, 0.00389, -0.304447], [0.000474, 1.720161, 2.257397], [0.000474, 0.00389, 4.32286], [0.000474, 1.570924, 6.406322], [0.000474, 0.00389, 8.513951], [0.000474, 1.61989, 10.601788], [-1.363036, 2.356758, -0.018324], [-1.36133, 3.908933, 2.135242], [-1.374267, 2.362395, 4.303242], [-1.351609, 3.913727, 6.403065], [-1.359924, 2.352209, 8.518023], [-1.353513, 3.908072, 10.651689], [-2.699591, 4.688934, 0.00228], [-2.705961, 6.237903, 2.135242], [-2.702421, 4.687301, 4.273903], [-2.696949, 6.243925, 6.403065], [-2.703557, 4.686644, 8.528234], [-2.702799, 6.245103, 10.651689], [-4.051038, 7.012513, -0.018324], [-3.920592, 8.511646, 2.257397], [-4.051771, 6.999968, 4.303242], [-4.049835, 8.586265, 6.406322], [-4.053421, 7.017483, 8.518023], [-4.007429, 8.561782, 10.601788], [2.719873, 0.00829, -0.018324], [2.717499, 1.572565, 2.141535], [2.73037, 0.015198, 4.303242], [2.712821, 1.569864, 6.407725], [2.714377, 0.007869, 8.518023], [2.711442, 1.569068, 10.646692], [1.363984, 2.356758, -0.018324], [1.362278, 3.908933, 2.135242], [1.375215, 2.362395, 4.303242], [1.352557, 3.913727, 6.403065], [1.360872, 2.352209, 8.518023], [1.354461, 3.908072, 10.651689], [0.000474, 4.684357, 0.000706], [0.000474, 6.247818, 2.136551], [0.000474, 4.695749, 4.275184], [0.000474, 6.247818, 6.402872], [0.000474, 4.691126, 8.531707], [0.000474, 6.247818, 10.659503], [-1.353523, 7.029548, 0.000706], [-1.344157, 8.596617, 2.135242], [-1.343656, 7.023852, 4.275184], [-1.344867, 8.585801, 6.403065], [-1.347661, 7.026164, 8.531707], [-1.348812, 8.590278, 10.651689], [5.407874, -0.000308, 0.00228], [5.407874, 1.563992, 2.136626], [5.407874, 0.00296, 4.273903], [5.407874, 1.567014, 6.401252], [5.407874, 0.004272, 8.528234], [5.407874, 1.566605, 10.659322], [4.051778, 2.342911, 0.003261], [4.055262, 3.906784, 2.136626], [4.057123, 2.345997, 4.275362], [4.057879, 3.905274, 6.401252], [4.059336, 2.347275, 8.528022], [4.057525, 3.905478, 10.659322], [2.700539, 4.688934, 0.00228], [2.706909, 6.237903, 2.135242], [2.703369, 4.687301, 4.273903], [2.697897, 6.243925, 6.403065], [2.704505, 4.686644, 8.528234], [2.703747, 6.245103, 10.651689], [1.354471, 7.029548, 0.000706], [1.345105, 8.596617, 2.135242], [1.344604, 7.023852, 4.275184], [1.345815, 8.585801, 6.403065], [1.348609, 7.026164, 8.531707], [1.34976, 8.590278, 10.651689], [8.095875, 0.00829, -0.018324], [8.098249, 1.572565, 2.141535], [8.085378, 0.015198, 4.303242], [8.102927, 1.569864, 6.407725], [8.101371, 0.007869, 8.518023], [8.104306, 1.569068, 10.646692], [6.76397, 2.342911, 0.003261], [6.760486, 3.906784, 2.136626], [6.758625, 2.345997, 4.275362], [6.757869, 3.905274, 6.401252], [6.756412, 2.347275, 8.528022], [6.758223, 3.905478, 10.659322], [5.407874, 4.691739, 0.003261], [5.407874, 6.232431, 2.141535], [5.407874, 4.685567, 4.275362], [5.407874, 6.237833, 6.407725], [5.407874, 4.683011, 8.528022], [5.407874, 6.239426, 10.646692], [4.051986, 7.012513, -0.018324], [3.92154, 8.511646, 2.257397], [4.052719, 6.999968, 4.303242], [4.050783, 8.586265, 6.406322], [4.054369, 7.017483, 8.518023], [4.008377, 8.561782, 10.601788], [0.000474, 0.00389, 1.530557]]}, "relaxed_by_dft_angstrom": {"symbols": ["Ru", "Ru", "Ru", "Ru", "Ru", "Ru", "Ru", "Ru", "Ru", "Ru", "Ru", "Ru", "Ru", "Ru", "Ru", "Ru", "Ru", "Ru", "Ru", "Ru", "Ru", "Ru", "Ru", "Ru", "Ru", "Ru", "Ru", "Ru", "Ru", "Ru", "Ru", "Ru", "Ru", "Ru", "Ru", "Ru", "Ru", "Ru", "Ru", "Ru", "Ru", "Ru", "Ru", "Ru", "Ru", "Ru", "Ru", "Ru", "Ru", "Ru", "Ru", "Ru", "Ru", "Ru", "Ru", "Ru", "Ru", "Ru", "Ru", "Ru", "Ru", "Ru", "Ru", "Ru", "Ru", "Ru", "Ru", "Ru", "Ru", "Ru", "Ru", "Ru", "Ru", "Ru", "Ru", "Ru", "Ru", "Ru", "Ru", "Ru", "Ru", "Ru", "Ru", "Ru", "Ru", "Ru", "Ru", "Ru", "Ru", "Ru", "Ru", "Ru", "Ru", "Ru", "Ru", "Ru", "N"], "cell": [[10.8148, 0.0, 0.0], [-5.4074, 9.365892, 0.0], [0.0, 0.0, 12.7848]], "positions": [[0.000474, 0.00389, -0.327758], [0.000474, 1.720943, 2.25928], [0.000474, 0.00389, 4.31567], [0.000474, 1.570785, 6.404057], [0.000474, 0.00389, 8.527897], [0.000474, 1.625919, 10.587256], [-1.357279, 2.356637, -0.019481], [-1.362488, 3.905546, 2.136509], [-1.376126, 2.36066, 4.298109], [-1.350746, 3.914526, 6.402141], [-1.360561, 2.354479, 8.518594], [-1.353315, 3.907317, 10.657323], [-2.702068, 4.687504, 0.003941], [-2.709474, 6.238594, 2.136509], [-2.702447, 4.687285, 4.272364], [-2.695826, 6.244272, 6.402141], [-2.703526, 4.686663, 8.528511], [-2.703353, 6.245653, 10.657323], [-4.048264, 7.01756, -0.019481], [-3.919914, 8.511255, 2.25928], [-4.054203, 6.999226, 4.298109], [-4.049955, 8.586334, 6.404057], [-4.051774, 7.015796, 8.518594], [-4.002208, 8.558767, 10.587256], [2.716889, 0.003365, -0.019481], [2.716159, 1.571791, 2.141493], [2.729796, 0.017675, 4.298109], [2.70964, 1.568028, 6.410224], [2.716661, 0.007286, 8.518594], [2.711748, 1.569245, 10.647873], [1.358227, 2.356637, -0.019481], [1.363436, 3.905546, 2.136509], [1.377074, 2.36066, 4.298109], [1.351694, 3.914526, 6.402141], [1.361509, 2.354479, 8.518594], [1.354263, 3.907317, 10.657323], [0.000474, 4.680457, 0.010461], [0.000474, 6.247818, 2.134394], [0.000474, 4.693634, 4.273691], [0.000474, 6.247818, 6.406854], [0.000474, 4.689648, 8.537137], [0.000474, 6.247818, 10.672233], [-1.3569, 7.031498, 0.010461], [-1.346512, 8.599313, 2.136509], [-1.345489, 7.02491, 4.273691], [-1.344606, 8.584655, 6.402141], [-1.34894, 7.026902, 8.537137], [-1.349565, 8.590483, 10.657323], [5.407874, 0.002553, 0.003941], [5.407874, 1.5619, 2.135648], [5.407874, 0.002991, 4.272364], [5.407874, 1.564804, 6.399414], [5.407874, 0.004236, 8.528511], [5.407874, 1.566116, 10.662949], [4.052146, 2.343124, 0.006148], [4.05345, 3.907831, 2.135648], [4.056737, 2.345775, 4.276717], [4.055965, 3.906379, 6.399414], [4.060596, 2.348002, 8.527002], [4.057102, 3.905723, 10.662949], [2.703016, 4.687504, 0.003941], [2.710422, 6.238594, 2.136509], [2.703395, 4.687285, 4.272364], [2.696774, 6.244272, 6.402141], [2.704474, 4.686663, 8.528511], [2.704301, 6.245653, 10.657323], [1.357848, 7.031498, 0.010461], [1.34746, 8.599313, 2.136509], [1.346437, 7.02491, 4.273691], [1.345554, 8.584655, 6.402141], [1.349888, 7.026902, 8.537137], [1.350513, 8.590483, 10.657323], [8.098859, 0.003365, -0.019481], [8.099589, 1.571791, 2.141493], [8.085952, 0.017675, 4.298109], [8.106108, 1.568028, 6.410224], [8.099087, 0.007286, 8.518594], [8.104, 1.569245, 10.647873], [6.763602, 2.343124, 0.006148], [6.762298, 3.907831, 2.135648], [6.759011, 2.345775, 4.276717], [6.759783, 3.906379, 6.399414], [6.755152, 2.348002, 8.527002], [6.758646, 3.905723, 10.662949], [5.407874, 4.691314, 0.006148], [5.407874, 6.233979, 2.141493], [5.407874, 4.686012, 4.276717], [5.407874, 6.241506, 6.410224], [5.407874, 4.681557, 8.527002], [5.407874, 6.239072, 10.647873], [4.049212, 7.01756, -0.019481], [3.920862, 8.511255, 2.25928], [4.055151, 6.999226, 4.298109], [4.050903, 8.586334, 6.404057], [4.052722, 7.015796, 8.518594], [4.003156, 8.558767, 10.587256], [0.000474, 0.00389, 1.510469]]}}, {"cell": "clean Σ7(21-30) tilt boundary", "k_mesh": [4, 5, 2], "energy_eV": -518367.3519199305, "stress_GPa": [[-1.9468, 0.0, -0.1943], [0.0, -1.3993, 0.0], [-0.1943, 0.0, 0.2941]], "total_site_moment_bohr_magnetons": 0.0, "start_made_by": "relaxation in the learned potential PET-OMat", "start_angstrom": {"symbols": ["Ru", "Ru", "Ru", "Ru", "Ru", "Ru", "Ru", "Ru", "Ru", "Ru", "Ru", "Ru", "Ru", "Ru", "Ru", "Ru", "Ru", "Ru", "Ru", "Ru", "Ru", "Ru", "Ru", "Ru", "Ru", "Ru", "Ru", "Ru", "Ru", "Ru", "Ru", "Ru", "Ru", "Ru", "Ru", "Ru", "Ru", "Ru", "Ru", "Ru", "Ru", "Ru", "Ru", "Ru", "Ru", "Ru", "Ru", "Ru", "Ru", "Ru", "Ru", "Ru", "Ru", "Ru", "Ru", "Ru", "Ru", "Ru", "Ru", "Ru", "Ru", "Ru", "Ru", "Ru", "Ru", "Ru", "Ru", "Ru", "Ru", "Ru", "Ru", "Ru", "Ru", "Ru", "Ru", "Ru", "Ru", "Ru", "Ru", "Ru", "Ru", "Ru", "Ru", "Ru", "Ru", "Ru", "Ru", "Ru"], "cell": [[8.5232, 0.0, 0.0], [0.0, 7.153318, 0.0], [1.70464, 0.0, 19.963102]], "positions": [[2.776011, 2.467743, 15.39918], [4.81435, 0.773659, 15.719902], [2.808859, 4.809463, 16.422258], [4.910156, 3.308868, 16.615351], [2.728512, 0.270566, 17.133561], [4.891483, 5.930057, 17.470215], [2.756211, 2.788362, 18.078582], [4.881137, 1.284975, 18.338855], [2.767071, 5.379304, 18.95498], [4.892705, 3.832356, 19.229319], [2.755168, 0.773532, 19.828741], [3.191268, 6.391709, 0.158224], [1.053731, 3.332886, 0.757645], [3.179365, 1.785938, 1.031984], [1.065299, 5.880266, 1.648109], [3.190225, 4.376879, 1.908382], [1.054953, 1.235184, 2.516749], [3.217925, 6.894676, 2.853404], [1.03628, 3.856374, 3.371614], [3.137577, 2.355778, 3.564706], [1.132086, 6.391582, 4.267062], [3.170425, 4.697498, 4.587784], [1.891945, 6.044402, 14.569336], [4.115206, 4.350318, 14.248614], [1.859097, 1.232805, 13.546257], [4.0194, 6.885527, 13.353165], [1.939445, 3.847225, 12.834955], [4.038073, 2.353398, 12.4983], [1.911745, 6.365021, 11.889934], [4.048419, 4.861634, 11.62966], [1.900885, 1.802645, 11.013536], [4.036851, 0.255697, 10.739197], [1.912788, 4.350191, 10.139775], [4.033648, 2.81505, 9.847189], [1.909585, 6.909545, 9.247768], [4.045551, 5.362597, 8.973429], [1.898017, 2.303607, 8.357304], [4.034691, 0.800221, 8.097031], [1.908363, 4.811843, 7.488664], [4.006992, 3.318017, 7.15201], [1.927036, 0.279715, 6.6338], [4.087339, 5.932437, 6.440707], [1.83123, 2.814923, 5.738351], [4.054491, 1.120839, 5.417629], [7.037611, 2.467743, 15.39918], [9.07595, 0.773659, 15.719902], [7.070459, 4.809463, 16.422258], [9.171756, 3.308868, 16.615351], [6.990112, 0.270566, 17.133561], [9.153083, 5.930057, 17.470215], [7.017811, 2.788362, 18.078582], [9.142737, 1.284975, 18.338855], [7.028671, 5.379304, 18.95498], [9.154305, 3.832356, 19.229319], [7.016768, 0.773532, 19.828741], [7.452868, 6.391709, 0.158224], [5.315331, 3.332886, 0.757645], [7.440965, 1.785938, 1.031984], [5.326899, 5.880266, 1.648109], [7.451825, 4.376879, 1.908382], [5.316553, 1.235184, 2.516749], [7.479525, 6.894676, 2.853404], [5.29788, 3.856374, 3.371614], [7.399177, 2.355778, 3.564706], [5.393686, 6.391582, 4.267062], [7.432025, 4.697498, 4.587784], [6.153545, 6.044402, 14.569336], [8.376806, 4.350318, 14.248614], [6.120697, 1.232805, 13.546257], [8.281, 6.885527, 13.353165], [6.201045, 3.847225, 12.834955], [8.299673, 2.353398, 12.4983], [6.173345, 6.365021, 11.889934], [8.310019, 4.861634, 11.62966], [6.162485, 1.802645, 11.013536], [8.298451, 0.255697, 10.739197], [6.174388, 4.350191, 10.139775], [8.295248, 2.81505, 9.847189], [6.171185, 6.909545, 9.247768], [8.307151, 5.362597, 8.973429], [6.159617, 2.303607, 8.357304], [8.296291, 0.800221, 8.097031], [6.169963, 4.811843, 7.488664], [8.268592, 3.318017, 7.15201], [6.188636, 0.279715, 6.6338], [8.348939, 5.932437, 6.440707], [6.09283, 2.814923, 5.738351], [8.316091, 1.120839, 5.417629]]}, "relaxed_by_dft_angstrom": {"symbols": ["Ru", "Ru", "Ru", "Ru", "Ru", "Ru", "Ru", "Ru", "Ru", "Ru", "Ru", "Ru", "Ru", "Ru", "Ru", "Ru", "Ru", "Ru", "Ru", "Ru", "Ru", "Ru", "Ru", "Ru", "Ru", "Ru", "Ru", "Ru", "Ru", "Ru", "Ru", "Ru", "Ru", "Ru", "Ru", "Ru", "Ru", "Ru", "Ru", "Ru", "Ru", "Ru", "Ru", "Ru", "Ru", "Ru", "Ru", "Ru", "Ru", "Ru", "Ru", "Ru", "Ru", "Ru", "Ru", "Ru", "Ru", "Ru", "Ru", "Ru", "Ru", "Ru", "Ru", "Ru", "Ru", "Ru", "Ru", "Ru", "Ru", "Ru", "Ru", "Ru", "Ru", "Ru", "Ru", "Ru", "Ru", "Ru", "Ru", "Ru", "Ru", "Ru", "Ru", "Ru", "Ru", "Ru", "Ru", "Ru"], "cell": [[8.5232, 0.0, 0.0], [0.0, 7.153318, 0.0], [1.70464, 0.0, 19.963102]], "positions": [[2.792939, 2.470579, 15.385663], [4.820038, 0.774963, 15.722525], [2.79721, 4.809615, 16.422747], [4.915034, 3.316141, 16.624051], [2.727698, 0.266132, 17.116726], [4.895806, 5.927528, 17.459346], [2.752251, 2.7919, 18.072593], [4.882865, 1.288611, 18.333454], [2.772863, 5.387952, 18.953972], [4.893718, 3.840813, 19.221853], [2.755332, 0.76991, 19.826138], [3.191104, 6.395331, 0.160826], [1.052719, 3.324428, 0.765111], [3.173573, 1.777289, 1.032992], [1.063571, 5.87663, 1.65351], [3.194185, 4.373341, 1.914371], [1.05063, 1.237713, 2.527618], [3.218738, 6.89911, 2.870238], [1.031402, 3.849101, 3.362913], [3.149226, 2.355627, 3.564217], [1.126398, 6.390279, 4.264439], [3.153497, 4.694662, 4.601301], [1.875017, 6.047238, 14.582852], [4.109518, 4.351622, 14.24599], [1.870746, 1.232956, 13.545768], [4.014522, 6.8928, 13.344464], [1.940258, 3.842791, 12.851789], [4.03375, 2.350869, 12.509169], [1.915705, 6.368559, 11.895922], [4.046691, 4.86527, 11.635061], [1.895093, 1.811293, 11.014543], [4.035839, 0.264154, 10.746662], [1.912624, 4.346569, 10.142377], [4.033812, 2.818672, 9.844587], [1.910598, 6.901087, 9.240302], [4.051343, 5.353948, 8.972421], [1.899745, 2.299971, 8.351903], [4.030731, 0.796682, 8.091042], [1.912686, 4.814372, 7.477795], [4.006178, 3.322451, 7.135175], [1.931914, 0.272442, 6.6425], [4.07569, 5.932286, 6.441196], [1.836918, 2.81362, 5.740974], [4.071419, 1.118003, 5.404112], [7.054539, 2.470579, 15.385663], [9.081638, 0.774963, 15.722525], [7.05881, 4.809615, 16.422747], [9.176634, 3.316141, 16.624051], [6.989298, 0.266132, 17.116726], [9.157406, 5.927528, 17.459346], [7.013851, 2.7919, 18.072593], [9.144465, 1.288611, 18.333454], [7.034463, 5.387952, 18.953972], [9.155318, 3.840813, 19.221853], [7.016932, 0.76991, 19.826138], [7.452704, 6.395331, 0.160826], [5.314319, 3.324428, 0.765111], [7.435173, 1.777289, 1.032992], [5.325171, 5.87663, 1.65351], [7.455785, 4.373341, 1.914371], [5.31223, 1.237713, 2.527618], [7.480338, 6.89911, 2.870238], [5.293002, 3.849101, 3.362913], [7.410826, 2.355627, 3.564217], [5.387998, 6.390279, 4.264439], [7.415097, 4.694662, 4.601301], [6.136617, 6.047238, 14.582852], [8.371118, 4.351622, 14.24599], [6.132346, 1.232956, 13.545768], [8.276122, 6.8928, 13.344464], [6.201858, 3.842791, 12.851789], [8.29535, 2.350869, 12.509169], [6.177305, 6.368559, 11.895922], [8.308291, 4.86527, 11.635061], [6.156693, 1.811293, 11.014543], [8.297439, 0.264154, 10.746662], [6.174224, 4.346569, 10.142377], [8.295412, 2.818672, 9.844587], [6.172198, 6.901087, 9.240302], [8.312943, 5.353948, 8.972421], [6.161345, 2.299971, 8.351903], [8.292331, 0.796682, 8.091042], [6.174286, 4.814372, 7.477795], [8.267778, 3.322451, 7.135175], [6.193514, 0.272442, 6.6425], [8.33729, 5.932286, 6.441196], [6.098518, 2.81362, 5.740974], [8.333019, 1.118003, 5.404112]]}}, {"cell": "Σ7(21-30) tilt boundary with one N", "site": "interstitial, 5 neighbours at 1.95–2.06 Å and the next at 2.57", "energy_from_the_grain_eV": -1.427, "k_mesh": [4, 5, 2], "energy_eV": -518751.64530881454, "stress_GPa": [[-3.2787, 0.201, 0.2743], [0.201, -2.5155, -0.6669], [0.2743, -0.6669, -1.9952]], "total_site_moment_bohr_magnetons": 0.0, "start_made_by": "relaxation in the learned potential PET-OMat", "start_angstrom": {"symbols": ["Ru", "Ru", "Ru", "Ru", "Ru", "Ru", "Ru", "Ru", "Ru", "Ru", "Ru", "Ru", "Ru", "Ru", "Ru", "Ru", "Ru", "Ru", "Ru", "Ru", "Ru", "Ru", "Ru", "Ru", "Ru", "Ru", "Ru", "Ru", "Ru", "Ru", "Ru", "Ru", "Ru", "Ru", "Ru", "Ru", "Ru", "Ru", "Ru", "Ru", "Ru", "Ru", "Ru", "Ru", "Ru", "Ru", "Ru", "Ru", "Ru", "Ru", "Ru", "Ru", "Ru", "Ru", "Ru", "Ru", "Ru", "Ru", "Ru", "Ru", "Ru", "Ru", "Ru", "Ru", "Ru", "Ru", "Ru", "Ru", "Ru", "Ru", "Ru", "Ru", "Ru", "Ru", "Ru", "Ru", "Ru", "Ru", "Ru", "Ru", "Ru", "Ru", "Ru", "Ru", "Ru", "Ru", "Ru", "Ru", "N"], "cell": [[8.5232, 0.0, 0.0], [0.0, 7.153318, 0.0], [1.70464, 0.0, 19.963102]], "positions": [[2.808026, 2.463868, 15.384552], [4.820808, 0.775546, 15.732235], [2.797091, 4.793223, 16.425458], [4.924506, 3.303419, 16.62061], [2.732439, 0.249635, 17.112717], [4.902492, 5.911672, 17.450291], [2.758945, 2.770789, 18.065728], [4.890001, 1.26968, 18.330026], [2.780163, 5.367782, 18.94379], [4.902478, 3.821587, 19.203272], [2.763125, 0.746975, 19.819115], [3.196989, 6.369744, 0.154128], [1.06324, 3.302417, 0.743287], [3.181854, 1.75456, 1.018146], [1.069383, 5.848085, 1.661122], [3.209181, 4.34043, 1.891071], [1.059357, 1.209192, 2.511361], [3.236866, 6.87739, 2.836582], [1.03453, 3.796618, 3.33161], [3.158142, 2.327868, 3.54606], [1.097229, 6.365795, 4.237104], [3.218747, 4.65133, 4.480704], [1.871237, 6.063438, 14.601559], [4.105576, 4.372592, 14.264814], [1.856143, 1.253163, 13.558273], [4.005993, 6.914022, 13.364501], [1.933175, 3.867844, 12.87438], [4.02465, 2.374811, 12.532849], [1.907163, 6.393682, 11.915208], [4.04083, 4.892309, 11.66328], [1.885508, 1.833091, 11.033316], [4.027757, 0.291689, 10.772176], [1.900831, 4.365703, 10.207532], [4.023559, 2.853639, 9.871221], [1.897763, 6.937301, 9.283643], [4.039074, 5.380247, 9.010657], [1.891234, 2.358071, 8.383875], [4.02469, 0.839063, 8.128644], [1.859169, 4.831861, 7.495597], [4.012496, 3.34933, 7.160078], [1.907119, 0.340914, 6.657638], [4.087678, 5.977332, 6.495297], [1.843005, 2.813364, 5.753648], [4.098601, 1.163064, 5.412067], [7.069995, 2.463983, 15.383746], [9.082025, 0.775075, 15.733455], [7.060422, 4.793353, 16.425099], [9.185937, 3.303445, 16.621763], [6.99441, 0.249416, 17.112436], [9.164134, 5.9115, 17.451645], [7.021849, 2.771123, 18.063709], [9.151502, 1.269531, 18.331717], [7.042374, 5.369723, 18.946718], [9.164221, 3.821167, 19.21103], [7.025447, 0.74524, 19.81808], [7.461833, 6.371942, 0.157178], [5.325628, 3.298056, 0.744882], [7.442613, 1.754958, 1.020177], [5.336306, 5.846946, 1.642108], [7.467025, 4.342599, 1.891999], [5.321551, 1.21171, 2.514531], [7.477255, 6.87245, 2.852281], [5.333925, 3.803668, 3.334128], [7.416419, 2.316852, 3.558991], [5.385891, 6.378736, 4.277635], [7.434367, 4.662051, 4.583783], [6.133203, 6.063335, 14.600192], [8.366962, 4.371338, 14.263363], [6.118813, 1.251473, 13.556403], [8.268695, 6.913799, 13.363626], [6.194473, 3.863701, 12.873297], [8.284845, 2.374635, 12.529308], [6.169082, 6.39386, 11.918554], [8.294758, 4.891951, 11.661958], [6.146508, 1.838636, 11.03446], [8.28507, 0.290386, 10.770217], [6.164777, 4.375363, 10.168876], [8.283005, 2.850592, 9.871914], [6.160063, 6.931356, 9.270714], [8.304173, 5.38193, 9.001353], [6.153161, 2.332767, 8.380314], [8.28357, 0.837722, 8.125174], [6.161989, 4.841985, 7.51007], [8.245044, 3.342017, 7.13744], [6.180318, 0.308861, 6.670378], [8.246017, 5.976049, 6.455501], [6.086399, 2.846657, 5.753677], [8.296498, 1.167151, 5.428011], [2.185421, 5.697395, 5.783373]]}, "relaxed_by_dft_angstrom": {"symbols": ["Ru", "Ru", "Ru", "Ru", "Ru", "Ru", "Ru", "Ru", "Ru", "Ru", "Ru", "Ru", "Ru", "Ru", "Ru", "Ru", "Ru", "Ru", "Ru", "Ru", "Ru", "Ru", "Ru", "Ru", "Ru", "Ru", "Ru", "Ru", "Ru", "Ru", "Ru", "Ru", "Ru", "Ru", "Ru", "Ru", "Ru", "Ru", "Ru", "Ru", "Ru", "Ru", "Ru", "Ru", "Ru", "Ru", "Ru", "Ru", "Ru", "Ru", "Ru", "Ru", "Ru", "Ru", "Ru", "Ru", "Ru", "Ru", "Ru", "Ru", "Ru", "Ru", "Ru", "Ru", "Ru", "Ru", "Ru", "Ru", "Ru", "Ru", "Ru", "Ru", "Ru", "Ru", "Ru", "Ru", "Ru", "Ru", "Ru", "Ru", "Ru", "Ru", "Ru", "Ru", "Ru", "Ru", "Ru", "Ru", "N"], "cell": [[8.5232, 0.0, 0.0], [0.0, 7.153318, 0.0], [1.70464, 0.0, 19.963102]], "positions": [[2.817513, 2.457374, 15.381507], [4.829997, 0.775789, 15.735029], [2.807509, 4.789287, 16.425928], [4.933762, 3.301321, 16.617427], [2.742889, 0.24517, 17.104596], [4.914278, 5.909105, 17.442805], [2.771662, 2.766383, 18.063245], [4.904822, 1.266981, 18.325785], [2.797013, 5.363665, 18.94038], [4.916081, 3.816676, 19.197952], [2.779177, 0.741188, 19.815251], [3.218558, 6.361644, 0.14921], [1.078909, 3.296081, 0.737701], [3.20114, 1.754304, 1.010801], [1.093478, 5.848099, 1.655238], [3.223618, 4.331436, 1.883892], [1.081956, 1.204591, 2.484878], [3.25188, 6.86704, 2.816199], [1.052661, 3.792411, 3.33498], [3.176725, 2.317763, 3.542174], [1.112887, 6.378125, 4.237524], [3.255353, 4.638116, 4.469102], [1.867161, 6.061185, 14.604326], [4.098833, 4.377904, 14.264595], [1.839183, 1.257626, 13.560412], [3.995561, 6.918513, 13.370407], [1.922412, 3.874583, 12.878896], [4.012637, 2.37737, 12.540511], [1.8958, 6.39692, 11.916517], [4.028265, 4.898592, 11.668997], [1.871158, 1.83734, 11.031448], [4.009479, 0.294223, 10.778118], [1.886023, 4.374283, 10.217366], [4.006332, 2.858764, 9.878002], [1.875715, 6.946065, 9.288494], [4.022209, 5.384516, 9.017777], [1.873725, 2.364968, 8.393942], [4.000239, 0.849552, 8.131777], [1.829922, 4.825713, 7.514333], [3.998714, 3.355544, 7.167337], [1.895042, 0.350986, 6.652262], [4.067601, 5.982718, 6.504368], [1.824593, 2.826749, 5.74662], [4.083593, 1.162074, 5.421716], [7.077694, 2.458463, 15.383156], [9.087551, 0.774648, 15.736362], [7.071294, 4.789717, 16.424465], [9.195253, 3.300315, 16.617246], [7.005516, 0.24509, 17.109202], [9.175303, 5.909516, 17.445861], [7.035205, 2.765381, 18.061128], [9.168178, 1.267574, 18.32954], [7.059119, 5.364824, 18.942824], [9.176649, 3.817844, 19.206606], [7.03958, 0.739552, 19.813574], [7.476857, 6.366546, 0.15602], [5.343595, 3.294349, 0.739699], [7.461106, 1.752003, 1.012373], [5.359177, 5.844077, 1.644743], [7.485324, 4.341655, 1.883427], [5.340991, 1.204094, 2.499757], [7.486288, 6.864423, 2.847486], [5.364265, 3.801912, 3.331023], [7.435229, 2.307431, 3.556503], [5.391698, 6.387152, 4.285102], [7.471438, 4.655821, 4.561651], [6.128998, 6.060792, 14.601498], [8.358111, 4.376806, 14.262503], [6.105756, 1.254645, 13.55677], [8.260257, 6.916991, 13.368343], [6.183061, 3.867395, 12.874758], [8.274195, 2.3781, 12.534116], [6.156997, 6.396642, 11.920821], [8.281405, 4.895915, 11.667392], [6.129407, 1.843688, 11.039017], [8.269291, 0.293597, 10.772805], [6.151828, 4.382269, 10.174591], [8.265005, 2.851997, 9.874797], [6.133313, 6.941062, 9.276002], [8.283492, 5.388975, 9.008887], [6.137405, 2.33638, 8.383848], [8.267681, 0.843452, 8.129102], [6.143564, 4.84424, 7.534675], [8.228594, 3.340236, 7.139767], [6.16344, 0.315654, 6.683241], [8.224596, 5.97168, 6.454663], [6.072683, 2.873321, 5.754445], [8.267962, 1.160948, 5.438793], [2.166405, 5.67471, 5.786081]]}}, {"cell": "Σ7(21-30) tilt boundary with one N", "site": "interstitial, 4 neighbours at 1.95–2.00 Å and the next at 2.46", "energy_from_the_grain_eV": -1.365, "k_mesh": [4, 5, 2], "energy_eV": -518751.57186745066, "stress_GPa": [[-3.09, -0.0404, -0.0738], [-0.0404, -2.2871, -0.1224], [-0.0738, -0.1224, -2.2526]], "total_site_moment_bohr_magnetons": 0.0, "start_made_by": "relaxation in the learned potential PET-OMat", "start_angstrom": {"symbols": ["Ru", "Ru", "Ru", "Ru", "Ru", "Ru", "Ru", "Ru", "Ru", "Ru", "Ru", "Ru", "Ru", "Ru", "Ru", "Ru", "Ru", "Ru", "Ru", "Ru", "Ru", "Ru", "Ru", "Ru", "Ru", "Ru", "Ru", "Ru", "Ru", "Ru", "Ru", "Ru", "Ru", "Ru", "Ru", "Ru", "Ru", "Ru", "Ru", "Ru", "Ru", "Ru", "Ru", "Ru", "Ru", "Ru", "Ru", "Ru", "Ru", "Ru", "Ru", "Ru", "Ru", "Ru", "Ru", "Ru", "Ru", "Ru", "Ru", "Ru", "Ru", "Ru", "Ru", "Ru", "Ru", "Ru", "Ru", "Ru", "Ru", "Ru", "Ru", "Ru", "Ru", "Ru", "Ru", "Ru", "Ru", "Ru", "Ru", "Ru", "Ru", "Ru", "Ru", "Ru", "Ru", "Ru", "Ru", "Ru", "N"], "cell": [[8.5232, 0.0, 0.0], [0.0, 7.153318, 0.0], [1.70464, 0.0, 19.963102]], "positions": [[2.80083, 2.471527, 15.37257], [4.817831, 0.788822, 15.715019], [2.796629, 4.802574, 16.411864], [4.920401, 3.317852, 16.609225], [2.72802, 0.263421, 17.093412], [4.899853, 5.925302, 17.421557], [2.754401, 2.788831, 18.053833], [4.88688, 1.284066, 18.316951], [2.774456, 5.390275, 18.927838], [4.896741, 3.838304, 19.201039], [2.754987, 0.766927, 19.796943], [3.193933, 6.394229, 0.108019], [1.055433, 3.32179, 0.74411], [3.18324, 1.778396, 0.976742], [1.054073, 5.864668, 1.617647], [3.195653, 4.361449, 1.884348], [1.015556, 1.237443, 2.43795], [3.243099, 6.836797, 2.759936], [1.03241, 3.874458, 3.359668], [3.107264, 2.347245, 3.552816], [1.144317, 6.457532, 4.253448], [3.187087, 4.676602, 4.587507], [1.857486, 6.056781, 14.594713], [4.101207, 4.366674, 14.249543], [1.854467, 1.238024, 13.548987], [3.999564, 6.899608, 13.361247], [1.928416, 3.848817, 12.864099], [4.020078, 2.360388, 12.530233], [1.901234, 6.373775, 11.916459], [4.033401, 4.873167, 11.650888], [1.880683, 1.825008, 11.033674], [4.0199, 0.273258, 10.778861], [1.897002, 4.358433, 10.160677], [4.019553, 2.830792, 9.868008], [1.893587, 6.913795, 9.262711], [4.037446, 5.371762, 9.002615], [1.885797, 2.312875, 8.375255], [4.014478, 0.799758, 8.141775], [1.895807, 4.833703, 7.502767], [4.002417, 3.348111, 7.175433], [1.888017, 0.276204, 6.699274], [4.072132, 5.932202, 6.46664], [1.826557, 2.869477, 5.774282], [4.086222, 1.172449, 5.576339], [7.062937, 2.472431, 15.37368], [9.077839, 0.786022, 15.718594], [7.063468, 4.803986, 16.414323], [9.181667, 3.316407, 16.612735], [6.991235, 0.263859, 17.097585], [9.161281, 5.926613, 17.43737], [7.018426, 2.788777, 18.054176], [9.14742, 1.287342, 18.316532], [7.040458, 5.385664, 18.931057], [9.158057, 3.839451, 19.204634], [7.028234, 0.767239, 19.803498], [7.454435, 6.389587, 0.140428], [5.318645, 3.319468, 0.744407], [7.443279, 1.780586, 1.010285], [5.333708, 5.865972, 1.629909], [7.460833, 4.364632, 1.898807], [5.338759, 1.240153, 2.488766], [7.470494, 6.889718, 2.85463], [5.291622, 3.831184, 3.348887], [7.42163, 2.353316, 3.566905], [5.376166, 6.404971, 4.272679], [7.408528, 4.714388, 4.584735], [6.12096, 6.054723, 14.595052], [8.363617, 4.36554, 14.248984], [6.118782, 1.23687, 13.549134], [8.261406, 6.899533, 13.357863], [6.190397, 3.848736, 12.866012], [8.280903, 2.360062, 12.527732], [6.164844, 6.373837, 11.915337], [8.295034, 4.872271, 11.648906], [6.142899, 1.822708, 11.032671], [8.284216, 0.273149, 10.769664], [6.161451, 4.354275, 10.161673], [8.282595, 2.829437, 9.863758], [6.158635, 6.909714, 9.273278], [8.295731, 5.36895, 8.990491], [6.150865, 2.308302, 8.379786], [8.275754, 0.800198, 8.126113], [6.163693, 4.823529, 7.506868], [8.257527, 3.329866, 7.166589], [6.179763, 0.275905, 6.687443], [8.308424, 5.934222, 6.433985], [6.113118, 2.842355, 5.756171], [8.272591, 1.150878, 5.46142], [2.654333, 0.604876, 4.378915]]}, "relaxed_by_dft_angstrom": {"symbols": ["Ru", "Ru", "Ru", "Ru", "Ru", "Ru", "Ru", "Ru", "Ru", "Ru", "Ru", "Ru", "Ru", "Ru", "Ru", "Ru", "Ru", "Ru", "Ru", "Ru", "Ru", "Ru", "Ru", "Ru", "Ru", "Ru", "Ru", "Ru", "Ru", "Ru", "Ru", "Ru", "Ru", "Ru", "Ru", "Ru", "Ru", "Ru", "Ru", "Ru", "Ru", "Ru", "Ru", "Ru", "Ru", "Ru", "Ru", "Ru", "Ru", "Ru", "Ru", "Ru", "Ru", "Ru", "Ru", "Ru", "Ru", "Ru", "Ru", "Ru", "Ru", "Ru", "Ru", "Ru", "Ru", "Ru", "Ru", "Ru", "Ru", "Ru", "Ru", "Ru", "Ru", "Ru", "Ru", "Ru", "Ru", "Ru", "Ru", "Ru", "Ru", "Ru", "Ru", "Ru", "Ru", "Ru", "Ru", "Ru", "N"], "cell": [[8.5232, 0.0, 0.0], [0.0, 7.153318, 0.0], [1.70464, 0.0, 19.963102]], "positions": [[2.795805, 2.470535, 15.375638], [4.817911, 0.791473, 15.712278], [2.792554, 4.802658, 16.412166], [4.916105, 3.319754, 16.606429], [2.726589, 0.265461, 17.086438], [4.89869, 5.926482, 17.413618], [2.753595, 2.788988, 18.056029], [4.88768, 1.283615, 18.315632], [2.773849, 5.39157, 18.922069], [4.893475, 3.83543, 19.199592], [2.756518, 0.769938, 19.792955], [3.191674, 6.39508, 0.10234], [1.057104, 3.323807, 0.741037], [3.183643, 1.782875, 0.971657], [1.051259, 5.867395, 1.616783], [3.193719, 4.367872, 1.876157], [1.01582, 1.233456, 2.413821], [3.244309, 6.834173, 2.741491], [1.041056, 3.86863, 3.354747], [3.115139, 2.333518, 3.537359], [1.148377, 6.466375, 4.247494], [3.193745, 4.66953, 4.571629], [1.863275, 6.055824, 14.589557], [4.100295, 4.368903, 14.250967], [1.851144, 1.238877, 13.549477], [4.001244, 6.900797, 13.362766], [1.928507, 3.850747, 12.866157], [4.019824, 2.359472, 12.536053], [1.90083, 6.373137, 11.916289], [4.031976, 4.873558, 11.651499], [1.879469, 1.824591, 11.034074], [4.021151, 0.272281, 10.780537], [1.896333, 4.359967, 10.162773], [4.018725, 2.831189, 9.871403], [1.891504, 6.911554, 9.271254], [4.03469, 5.374337, 9.008496], [1.883884, 2.312182, 8.384689], [4.011873, 0.797217, 8.151008], [1.88929, 4.824167, 7.519295], [4.005893, 3.347991, 7.192323], [1.887095, 0.274671, 6.689895], [4.062008, 5.930849, 6.464138], [1.832273, 2.865815, 5.776161], [4.087273, 1.187206, 5.599864], [7.058894, 2.474043, 15.378572], [9.07553, 0.785248, 15.717282], [7.066734, 4.804804, 16.416983], [9.178612, 3.313427, 16.611625], [6.989338, 0.266938, 17.096301], [9.158143, 5.929175, 17.434454], [7.015975, 2.785917, 18.054719], [9.148444, 1.285992, 18.318509], [7.036575, 5.386049, 18.93134], [9.154993, 3.840539, 19.205722], [7.029847, 0.76688, 19.801326], [7.448492, 6.388629, 0.137825], [5.316802, 3.324745, 0.741161], [7.439905, 1.788068, 1.002581], [5.342127, 5.866283, 1.631667], [7.460835, 4.365504, 1.893886], [5.346339, 1.243205, 2.493971], [7.472861, 6.889423, 2.846679], [5.298357, 3.825523, 3.345459], [7.428296, 2.353228, 3.569598], [5.368456, 6.403273, 4.277593], [7.421216, 4.727067, 4.570643], [6.12359, 6.051128, 14.594664], [8.363992, 4.365241, 14.250196], [6.118981, 1.235526, 13.550959], [8.26357, 6.89827, 13.360127], [6.189794, 3.849265, 12.869579], [8.280695, 2.359841, 12.529384], [6.165238, 6.372587, 11.914585], [8.29334, 4.872478, 11.65157], [6.140747, 1.82226, 11.035005], [8.283753, 0.272455, 10.770829], [6.16133, 4.353837, 10.163385], [8.279594, 2.82886, 9.865921], [6.160787, 6.907351, 9.279121], [8.296082, 5.366798, 8.992475], [6.149838, 2.307948, 8.379358], [8.277365, 0.795228, 8.128809], [6.156072, 4.825536, 7.512884], [8.25656, 3.32811, 7.174555], [6.177627, 0.273178, 6.686051], [8.313037, 5.92617, 6.441106], [6.116712, 2.854929, 5.75488], [8.257966, 1.145677, 5.472053], [2.674593, 0.604694, 4.38796]]}}, {"cell": "Σ7(21-30) tilt boundary with one N", "site": "interstitial, 6 neighbours at 2.01–2.17 Å and the next at 2.69", "energy_from_the_grain_eV": -1.088, "k_mesh": [4, 5, 2], "energy_eV": -518751.3236758232, "stress_GPa": [[-3.2766, 0.1758, -0.067], [0.1758, -2.2448, 0.4319], [-0.067, 0.4319, -1.559]], "total_site_moment_bohr_magnetons": 0.0, "start_made_by": "relaxation in the learned potential PET-OMat", "start_angstrom": {"symbols": ["Ru", "Ru", "Ru", "Ru", "Ru", "Ru", "Ru", "Ru", "Ru", "Ru", "Ru", "Ru", "Ru", "Ru", "Ru", "Ru", "Ru", "Ru", "Ru", "Ru", "Ru", "Ru", "Ru", "Ru", "Ru", "Ru", "Ru", "Ru", "Ru", "Ru", "Ru", "Ru", "Ru", "Ru", "Ru", "Ru", "Ru", "Ru", "Ru", "Ru", "Ru", "Ru", "Ru", "Ru", "Ru", "Ru", "Ru", "Ru", "Ru", "Ru", "Ru", "Ru", "Ru", "Ru", "Ru", "Ru", "Ru", "Ru", "Ru", "Ru", "Ru", "Ru", "Ru", "Ru", "Ru", "Ru", "Ru", "Ru", "Ru", "Ru", "Ru", "Ru", "Ru", "Ru", "Ru", "Ru", "Ru", "Ru", "Ru", "Ru", "Ru", "Ru", "Ru", "Ru", "Ru", "Ru", "Ru", "Ru", "N"], "cell": [[8.5232, 0.0, 0.0], [0.0, 7.153318, 0.0], [1.70464, 0.0, 19.963102]], "positions": [[2.79538, 2.479647, 15.384629], [4.821641, 0.788432, 15.724297], [2.806482, 4.819749, 16.425822], [4.920504, 3.329095, 16.619067], [2.731246, 0.279022, 17.114524], [4.901925, 5.9424, 17.457579], [2.756684, 2.80551, 18.064019], [4.887893, 1.306378, 18.324221], [2.777299, 5.404601, 18.950669], [4.901476, 3.856164, 19.212073], [2.761484, 0.786363, 19.818433], [3.19783, 6.420569, 0.155849], [1.057, 3.340893, 0.7455], [3.179799, 1.799991, 1.023516], [1.068007, 5.900982, 1.642828], [3.190465, 4.403456, 1.874842], [1.058234, 1.247567, 2.516952], [3.22039, 6.930285, 2.891894], [1.026512, 3.8678, 3.328021], [3.149014, 2.399456, 3.525712], [1.107474, 6.409919, 4.271159], [3.136932, 4.750432, 4.524225], [1.861915, 6.044252, 14.597379], [4.106361, 4.351945, 14.250644], [1.867709, 1.22311, 13.555984], [4.00514, 6.884608, 13.35967], [1.93367, 3.832045, 12.86877], [4.027108, 2.340569, 12.526004], [1.908491, 6.357359, 11.9131], [4.039895, 4.853281, 11.650273], [1.886964, 1.801638, 11.032333], [4.028416, 0.251505, 10.764093], [1.904402, 4.334142, 10.161904], [4.02776, 2.801614, 9.875116], [1.903377, 6.885564, 9.262145], [4.04385, 5.329566, 8.987103], [1.899, 2.289333, 8.37253], [4.017276, 0.769555, 8.113691], [1.899495, 4.809862, 7.514327], [3.989856, 3.302138, 7.131904], [1.907312, 0.260504, 6.657634], [4.058818, 5.926317, 6.473864], [1.766623, 2.817331, 5.744466], [4.04505, 1.082735, 5.428106], [7.058524, 2.480161, 15.383588], [9.082425, 0.788493, 15.724903], [7.06783, 4.820141, 16.42746], [9.181539, 3.328794, 16.622037], [6.993413, 0.278618, 17.117209], [9.164104, 5.941679, 17.457397], [7.019202, 2.804938, 18.064497], [9.149749, 1.303409, 18.328173], [7.039297, 5.405296, 18.951178], [9.159404, 3.855934, 19.215107], [7.022251, 0.790778, 19.819048], [7.45512, 6.41309, 0.157519], [5.321977, 3.338708, 0.760401], [7.446371, 1.792877, 1.024651], [5.327248, 5.894347, 1.658339], [7.456969, 4.388389, 1.896769], [5.332819, 1.245936, 2.50707], [7.48184, 6.907082, 2.872912], [5.328797, 3.87269, 3.335618], [7.456394, 2.359375, 3.55775], [5.39538, 6.403229, 4.281913], [7.45703, 4.719225, 4.594102], [6.123474, 6.042978, 14.597156], [8.367934, 4.353852, 14.252379], [6.12727, 1.22239, 13.557048], [8.26687, 6.885845, 13.360248], [6.196413, 3.831429, 12.868194], [8.288952, 2.341369, 12.531813], [6.169554, 6.356377, 11.9136], [8.301302, 4.853556, 11.651367], [6.150201, 1.799028, 11.034047], [8.290048, 0.253203, 10.767623], [6.165246, 4.330164, 10.161319], [8.287621, 2.803888, 9.865389], [6.161711, 6.882377, 9.262962], [8.303968, 5.345378, 8.998019], [6.156104, 2.281744, 8.373522], [8.284768, 0.778956, 8.123473], [6.174774, 4.808096, 7.501273], [8.26894, 3.314601, 7.182723], [6.186294, 0.239277, 6.677171], [8.334637, 5.916495, 6.46036], [6.16207, 2.758272, 5.767286], [8.312465, 1.106983, 5.434037], [4.32518, 3.171934, 5.080929]]}, "relaxed_by_dft_angstrom": {"symbols": ["Ru", "Ru", "Ru", "Ru", "Ru", "Ru", "Ru", "Ru", "Ru", "Ru", "Ru", "Ru", "Ru", "Ru", "Ru", "Ru", "Ru", "Ru", "Ru", "Ru", "Ru", "Ru", "Ru", "Ru", "Ru", "Ru", "Ru", "Ru", "Ru", "Ru", "Ru", "Ru", "Ru", "Ru", "Ru", "Ru", "Ru", "Ru", "Ru", "Ru", "Ru", "Ru", "Ru", "Ru", "Ru", "Ru", "Ru", "Ru", "Ru", "Ru", "Ru", "Ru", "Ru", "Ru", "Ru", "Ru", "Ru", "Ru", "Ru", "Ru", "Ru", "Ru", "Ru", "Ru", "Ru", "Ru", "Ru", "Ru", "Ru", "Ru", "Ru", "Ru", "Ru", "Ru", "Ru", "Ru", "Ru", "Ru", "Ru", "Ru", "Ru", "Ru", "Ru", "Ru", "Ru", "Ru", "Ru", "Ru", "N"], "cell": [[8.5232, 0.0, 0.0], [0.0, 7.153318, 0.0], [1.70464, 0.0, 19.963102]], "positions": [[2.790086, 2.480174, 15.386411], [4.823235, 0.791371, 15.722207], [2.806871, 4.822214, 16.425819], [4.917498, 3.332389, 16.615195], [2.731758, 0.281123, 17.109686], [4.901457, 5.945984, 17.450664], [2.756101, 2.808643, 18.064479], [4.887155, 1.309963, 18.3202], [2.77978, 5.408268, 18.944841], [4.898924, 3.857227, 19.205724], [2.761252, 0.790651, 19.816202], [3.197537, 6.425759, 0.146556], [1.058506, 3.346235, 0.741074], [3.178977, 1.803373, 1.018234], [1.063867, 5.905547, 1.6428], [3.18988, 4.41076, 1.864215], [1.057879, 1.252967, 2.511906], [3.218531, 6.930892, 2.874378], [1.031658, 3.873277, 3.330937], [3.153247, 2.405936, 3.527532], [1.105703, 6.421287, 4.26748], [3.144901, 4.756723, 4.500671], [1.864289, 6.040151, 14.594559], [4.108567, 4.348503, 14.250717], [1.869694, 1.217144, 13.557295], [4.008251, 6.879254, 13.361487], [1.934421, 3.831032, 12.872307], [4.028562, 2.337578, 12.531403], [1.910372, 6.352209, 11.913887], [4.038712, 4.84971, 11.648712], [1.886194, 1.797138, 11.037938], [4.029927, 0.244165, 10.766559], [1.905944, 4.328736, 10.162872], [4.03006, 2.792656, 9.884137], [1.901127, 6.880155, 9.267994], [4.045012, 5.326427, 8.989243], [1.893393, 2.284222, 8.385526], [4.019685, 0.756782, 8.124988], [1.896643, 4.804653, 7.523675], [3.984118, 3.284956, 7.137245], [1.902608, 0.259334, 6.665436], [4.057792, 5.920276, 6.471661], [1.764321, 2.821494, 5.749212], [4.032072, 1.082959, 5.450194], [7.05132, 2.481422, 15.387268], [9.082969, 0.789036, 15.721929], [7.071632, 4.823165, 16.428328], [9.178749, 3.328887, 16.618565], [6.992794, 0.282934, 17.111501], [9.163535, 5.945962, 17.451828], [7.019223, 2.807239, 18.063397], [9.150928, 1.305002, 18.323747], [7.04023, 5.40879, 18.948186], [9.160001, 3.858826, 19.212427], [7.025825, 0.797729, 19.814638], [7.459754, 6.415194, 0.153933], [5.324104, 3.34669, 0.749135], [7.450644, 1.80179, 1.021321], [5.32501, 5.898516, 1.648282], [7.458562, 4.392196, 1.892492], [5.332166, 1.247141, 2.474948], [7.480419, 6.914763, 2.861175], [5.333236, 3.880224, 3.327207], [7.445515, 2.35923, 3.557272], [5.393513, 6.435582, 4.26508], [7.450031, 4.724216, 4.585926], [6.126092, 6.038027, 14.595695], [8.368727, 4.351431, 14.252633], [6.129554, 1.215628, 13.55914], [8.268643, 6.880717, 13.361697], [6.197498, 3.829109, 12.871751], [8.291235, 2.338494, 12.540637], [6.170931, 6.350816, 11.913539], [8.301297, 4.850807, 11.652685], [6.151472, 1.793221, 11.042732], [8.292034, 0.247889, 10.769712], [6.164197, 4.324259, 10.165605], [8.290162, 2.797617, 9.870384], [6.161671, 6.87467, 9.270179], [8.302738, 5.343124, 9.006686], [6.153995, 2.276693, 8.386782], [8.285163, 0.772262, 8.131606], [6.179882, 4.796937, 7.517059], [8.271966, 3.306949, 7.191836], [6.181732, 0.230902, 6.675722], [8.339802, 5.906503, 6.462061], [6.161519, 2.756718, 5.803016], [8.296405, 1.105957, 5.439063], [4.342192, 3.195505, 5.083389]]}}, {"cell": "clean (11-22) twin boundary", "k_mesh": [5, 5, 2], "energy_eV": -471251.61963105586, "stress_GPa": [[1.8758, 0.0, -0.0], [0.0, 1.0378, 0.0626], [-0.0, 0.0626, -0.0302]], "total_site_moment_bohr_magnetons": 0.0, "start_made_by": "relaxation in the learned potential PET-OMat", "start_angstrom": {"symbols": ["Ru", "Ru", "Ru", "Ru", "Ru", "Ru", "Ru", "Ru", "Ru", "Ru", "Ru", "Ru", "Ru", "Ru", "Ru", "Ru", "Ru", "Ru", "Ru", "Ru", "Ru", "Ru", "Ru", "Ru", "Ru", "Ru", "Ru", "Ru", "Ru", "Ru", "Ru", "Ru", "Ru", "Ru", "Ru", "Ru", "Ru", "Ru", "Ru", "Ru", "Ru", "Ru", "Ru", "Ru", "Ru", "Ru", "Ru", "Ru", "Ru", "Ru", "Ru", "Ru", "Ru", "Ru", "Ru", "Ru", "Ru", "Ru", "Ru", "Ru", "Ru", "Ru", "Ru", "Ru", "Ru", "Ru", "Ru", "Ru", "Ru", "Ru", "Ru", "Ru", "Ru", "Ru", "Ru", "Ru", "Ru", "Ru", "Ru", "Ru"], "cell": [[4.682946, 5.046903, -0.0], [-4.682946, 5.046903, -0.0], [0.0, -1.429956, 23.09771]], "positions": [[1.936356, 5.600171, 18.012226], [-1.932537, 3.076719, 18.012226], [-0.398132, -0.16113, 19.093845], [0.40195, 2.362321, 19.093845], [1.94678, 4.169196, 20.263036], [-1.942961, 1.645745, 20.263036], [-0.384989, 3.447389, 21.38852], [0.388808, 0.923937, 21.38852], [-2.73082, 2.715819, 22.542495], [2.734638, 5.239271, 22.542495], [-0.389347, 8.474634, 0.574299], [0.393165, 5.951182, 0.574299], [1.956483, 2.696162, 1.728274], [-1.952665, 5.219613, 1.728274], [-0.394693, 7.021257, 2.853759], [-4.284434, 4.497806, 2.853759], [-2.739604, 6.30468, 4.02295], [2.743423, 3.781229, 4.02295], [-0.405117, 5.590282, 5.104569], [0.408935, 8.113734, 5.104569], [-0.401537, 6.307587, 16.762403], [0.405355, 3.784136, 16.762403], [1.936608, 5.595296, 15.511534], [2.750156, 3.071845, 15.511534], [-0.398147, 4.881123, 14.43096], [0.401965, 2.357672, 14.43096], [1.9464, 4.161735, 13.259635], [-1.942581, 1.638284, 13.259635], [-0.386938, 3.440941, 12.138965], [0.390757, 5.964393, 12.138965], [1.954535, 2.702609, 10.977829], [2.73223, 5.22606, 10.977829], [-0.395073, 1.981815, 9.85716], [0.398891, 4.505266, 9.85716], [1.943326, 6.30933, 8.685835], [2.743438, 3.785878, 8.685835], [-0.404865, 5.595157, 7.605261], [0.408683, 3.071705, 7.605261], [1.939936, 4.882866, 6.354392], [-1.936118, 7.406317, 6.354392], [-2.74659, 5.600171, 18.012226], [2.750408, 3.076719, 18.012226], [-0.398132, 4.885773, 19.093845], [0.40195, 7.409224, 19.093845], [-2.736166, 4.169196, 20.263036], [-1.942961, 6.692647, 20.263036], [4.297956, 3.447389, 21.38852], [0.388808, 5.97084, 21.38852], [1.952126, 2.715819, 22.542495], [-1.948308, 5.239271, 22.542495], [-0.389347, 3.427731, 0.574299], [0.393165, 0.904279, 0.574299], [1.956483, 7.743064, 1.728274], [2.730281, 5.219613, 1.728274], [-0.394693, 1.974354, 2.853759], [0.398511, 4.497806, 2.853759], [1.943341, 6.30468, 4.02295], [-1.939523, 3.781229, 4.02295], [-0.405117, 0.54338, 5.104569], [0.408935, 3.066831, 5.104569], [-0.401537, 1.260684, 16.762403], [-4.277591, 3.784136, 16.762403], [-2.746338, 5.595296, 15.511534], [-1.93279, 3.071845, 15.511534], [-0.398147, -0.16578, 14.43096], [0.401965, 7.404574, 14.43096], [-2.736546, 4.161735, 13.259635], [-1.942581, 6.685187, 13.259635], [-0.386938, 8.487844, 12.138965], [0.390757, 0.91749, 12.138965], [-2.728411, 2.702609, 10.977829], [-1.950716, 5.22606, 10.977829], [-0.395073, 7.028718, 9.85716], [-4.284054, 4.505266, 9.85716], [-2.73962, 6.30933, 8.685835], [-1.939508, 3.785878, 8.685835], [-0.404865, 0.548254, 7.605261], [0.408683, 8.118608, 7.605261], [-2.743009, 4.882866, 6.354392], [-1.936118, 2.359414, 6.354392]]}, "relaxed_by_dft_angstrom": {"symbols": ["Ru", "Ru", "Ru", "Ru", "Ru", "Ru", "Ru", "Ru", "Ru", "Ru", "Ru", "Ru", "Ru", "Ru", "Ru", "Ru", "Ru", "Ru", "Ru", "Ru", "Ru", "Ru", "Ru", "Ru", "Ru", "Ru", "Ru", "Ru", "Ru", "Ru", "Ru", "Ru", "Ru", "Ru", "Ru", "Ru", "Ru", "Ru", "Ru", "Ru", "Ru", "Ru", "Ru", "Ru", "Ru", "Ru", "Ru", "Ru", "Ru", "Ru", "Ru", "Ru", "Ru", "Ru", "Ru", "Ru", "Ru", "Ru", "Ru", "Ru", "Ru", "Ru", "Ru", "Ru", "Ru", "Ru", "Ru", "Ru", "Ru", "Ru", "Ru", "Ru", "Ru", "Ru", "Ru", "Ru", "Ru", "Ru", "Ru", "Ru"], "cell": [[4.682946, 5.046903, 0.0], [-4.682946, 5.046903, 0.0], [0.0, -1.429956, 23.09771]], "positions": [[1.939258, 5.599033, 18.01309], [-1.93544, 3.075581, 18.01309], [-0.406529, -0.155664, 19.085657], [0.410347, 2.367787, 19.085657], [1.948109, 4.169616, 20.267463], [-1.94429, 1.646165, 20.267463], [-0.388038, 3.449269, 21.385978], [0.391856, 0.925818, 21.385978], [-2.73107, 2.711311, 22.546359], [2.734889, 5.234763, 22.546359], [-0.389597, 8.479142, 0.570435], [0.393416, 5.95569, 0.570435], [1.953435, 2.694281, 1.730817], [-1.949617, 5.217732, 1.730817], [-0.393364, 7.020837, 2.849332], [-4.285763, 4.497385, 2.849332], [-2.748002, 6.299214, 4.031138], [2.75182, 3.775763, 4.031138], [-0.402215, 5.59142, 5.103704], [0.406033, 8.114872, 5.103704], [-0.407131, 6.328487, 16.761617], [0.41095, 3.805036, 16.761617], [1.941139, 5.592477, 15.512982], [2.745625, 3.069026, 15.512982], [-0.407214, 4.881771, 14.439165], [0.411032, 2.35832, 14.439165], [1.949992, 4.158378, 13.253565], [-1.946174, 1.634926, 13.253565], [-0.389799, 3.446224, 12.144681], [0.393618, 5.969675, 12.144681], [1.951674, 2.697327, 10.972114], [2.735091, 5.220778, 10.972114], [-0.391481, 1.985172, 9.86323], [0.395299, 4.508624, 9.86323], [1.934259, 6.308682, 8.67763], [2.752505, 3.78523, 8.67763], [-0.400334, 5.597976, 7.603812], [0.404152, 3.074524, 7.603812], [1.934342, 4.861966, 6.355178], [-1.930523, 7.385417, 6.355178], [-2.743688, 5.599033, 18.01309], [2.747506, 3.075581, 18.01309], [-0.406529, 4.891239, 19.085657], [0.410347, 7.41469, 19.085657], [-2.734837, 4.169616, 20.267463], [-1.94429, 6.693068, 20.267463], [4.294908, 3.449269, 21.385978], [0.391856, 5.972721, 21.385978], [1.951876, 2.711311, 22.546359], [-1.948057, 5.234763, 22.546359], [-0.389597, 3.432239, 0.570435], [0.393416, 0.908787, 0.570435], [1.953435, 7.741184, 1.730817], [2.733329, 5.217732, 1.730817], [-0.393364, 1.973934, 2.849332], [0.397183, 4.497385, 2.849332], [1.934944, 6.299214, 4.031138], [-1.931126, 3.775763, 4.031138], [-0.402215, 0.544517, 5.103704], [0.406033, 3.067969, 5.103704], [-0.407131, 1.281584, 16.761617], [-4.271996, 3.805036, 16.761617], [-2.741807, 5.592477, 15.512982], [-1.937321, 3.069026, 15.512982], [-0.407214, -0.165132, 14.439165], [0.411032, 7.405223, 14.439165], [-2.732954, 4.158378, 13.253565], [-1.946174, 6.681829, 13.253565], [-0.389799, 8.493127, 12.144681], [0.393618, 0.922772, 12.144681], [-2.731272, 2.697327, 10.972114], [-1.947855, 5.220778, 10.972114], [-0.391481, 7.032075, 9.86323], [-4.287647, 4.508624, 9.86323], [-2.748687, 6.308682, 8.67763], [-1.930441, 3.78523, 8.67763], [-0.400334, 0.551073, 7.603812], [0.404152, 8.121427, 7.603812], [-2.748604, 4.861966, 6.355178], [-1.930523, 2.338514, 6.355178]]}}, {"cell": "(11-22) twin boundary with one N", "site": "interstitial, 6 neighbours at 2.04–2.17 Å and the next at 2.69", "energy_from_the_grain_eV": -0.739, "k_mesh": [5, 5, 2], "energy_eV": -471635.24317524914, "stress_GPa": [[0.5582, 0.047, -0.0005], [0.047, -0.2016, 0.0888], [-0.0005, 0.0888, -2.2392]], "total_site_moment_bohr_magnetons": 0.0, "start_made_by": "relaxation in the learned potential PET-OMat", "start_angstrom": {"symbols": ["Ru", "Ru", "Ru", "Ru", "Ru", "Ru", "Ru", "Ru", "Ru", "Ru", "Ru", "Ru", "Ru", "Ru", "Ru", "Ru", "Ru", "Ru", "Ru", "Ru", "Ru", "Ru", "Ru", "Ru", "Ru", "Ru", "Ru", "Ru", "Ru", "Ru", "Ru", "Ru", "Ru", "Ru", "Ru", "Ru", "Ru", "Ru", "Ru", "Ru", "Ru", "Ru", "Ru", "Ru", "Ru", "Ru", "Ru", "Ru", "Ru", "Ru", "Ru", "Ru", "Ru", "Ru", "Ru", "Ru", "Ru", "Ru", "Ru", "Ru", "Ru", "Ru", "Ru", "Ru", "Ru", "Ru", "Ru", "Ru", "Ru", "Ru", "Ru", "Ru", "Ru", "Ru", "Ru", "Ru", "Ru", "Ru", "Ru", "Ru", "N"], "cell": [[4.682946, 5.046903, 0.0], [-4.682946, 5.046903, 0.0], [0.0, -1.429956, 23.09771]], "positions": [[1.942604, 5.601155, 18.018495], [-1.93115, 3.078187, 18.017953], [-0.402962, -0.153207, 19.086869], [0.413994, 2.369772, 19.086191], [1.951429, 4.171422, 20.264857], [-1.940502, 1.648347, 20.265377], [-0.38475, 3.451183, 21.380613], [0.395624, 0.928945, 21.377972], [-2.728255, 2.712636, 22.53712], [2.739686, 5.237722, 22.534842], [-0.385719, 8.478982, 0.554163], [0.397189, 5.957563, 0.557585], [1.954042, 2.693716, 1.714126], [-1.947561, 5.218363, 1.718305], [-0.377218, 7.017916, 2.835573], [-4.280017, 4.500234, 2.808698], [-2.757207, 6.296073, 4.020816], [2.726633, 3.756249, 3.963048], [-0.395345, 5.584966, 5.089452], [0.42361, 8.130086, 5.05163], [-0.403276, 6.330276, 16.770666], [0.414732, 3.806341, 16.770023], [1.945353, 5.593288, 15.524976], [2.749698, 3.069704, 15.524797], [-0.403468, 4.883022, 14.454138], [0.414871, 2.359849, 14.457921], [1.953792, 4.158631, 13.272605], [-1.940901, 1.636807, 13.274349], [-0.385922, 3.451883, 12.168968], [0.397653, 5.970963, 12.167718], [1.952517, 2.695958, 10.998701], [2.73734, 5.219096, 10.997746], [-0.393735, 1.989046, 9.891522], [0.400042, 4.510693, 9.884439], [1.942843, 6.302245, 8.708302], [2.727974, 3.764638, 8.755861], [-0.394204, 5.591372, 7.627844], [0.386243, 3.071198, 7.624055], [1.909816, 4.85946, 6.359849], [-1.964942, 7.396448, 6.358667], [-2.740223, 5.60114, 18.018389], [2.751918, 3.077953, 18.017891], [-0.402867, 4.893858, 19.087078], [0.414056, 7.416754, 19.085962], [-2.731459, 4.171965, 20.265626], [-1.939947, 6.695183, 20.265071], [4.298426, 3.451918, 21.380142], [0.395701, 5.974519, 21.379662], [1.955565, 2.71267, 22.536682], [-1.945253, 5.235836, 22.538862], [-0.386097, 3.43832, 0.556121], [0.395831, 0.912579, 0.556577], [1.960633, 7.739068, 1.715476], [2.734942, 5.217178, 1.715276], [-0.39594, 1.977781, 2.830092], [0.401843, 4.500667, 2.83801], [1.942718, 6.294081, 4.009461], [-1.938384, 3.777393, 4.024123], [-0.368974, 0.569989, 5.06045], [0.387584, 3.064719, 5.093455], [-0.403443, 1.283416, 16.770831], [-4.268281, 3.806447, 16.770516], [-2.73764, 5.593623, 15.524356], [-1.933877, 3.070197, 15.524762], [-0.403149, -0.163086, 14.454599], [0.414828, 7.405431, 14.456018], [-2.730076, 4.158809, 13.272081], [-1.943193, 6.681472, 13.270502], [-0.38596, 8.492457, 12.170494], [0.395737, 0.925601, 12.168186], [-2.723298, 2.69437, 10.996877], [-1.945174, 5.220224, 10.994543], [-0.375361, 7.02836, 9.887264], [-4.281345, 4.511129, 9.91475], [-2.756742, 6.304791, 8.697425], [-1.936724, 3.785679, 8.693819], [-0.368119, 0.575691, 7.656751], [0.422786, 8.136876, 7.667453], [-2.70113, 4.864778, 6.359721], [-1.93024, 2.34248, 6.359537], [3.878801, 4.089874, 6.359694]]}, "relaxed_by_dft_angstrom": {"symbols": ["Ru", "Ru", "Ru", "Ru", "Ru", "Ru", "Ru", "Ru", "Ru", "Ru", "Ru", "Ru", "Ru", "Ru", "Ru", "Ru", "Ru", "Ru", "Ru", "Ru", "Ru", "Ru", "Ru", "Ru", "Ru", "Ru", "Ru", "Ru", "Ru", "Ru", "Ru", "Ru", "Ru", "Ru", "Ru", "Ru", "Ru", "Ru", "Ru", "Ru", "Ru", "Ru", "Ru", "Ru", "Ru", "Ru", "Ru", "Ru", "Ru", "Ru", "Ru", "Ru", "Ru", "Ru", "Ru", "Ru", "Ru", "Ru", "Ru", "Ru", "Ru", "Ru", "Ru", "Ru", "Ru", "Ru", "Ru", "Ru", "Ru", "Ru", "Ru", "Ru", "Ru", "Ru", "Ru", "Ru", "Ru", "Ru", "Ru", "Ru", "N"], "cell": [[4.682946, 5.046903, 0.0], [-4.682946, 5.046903, 0.0], [0.0, -1.429956, 23.09771]], "positions": [[1.943342, 5.601227, 18.016574], [-1.93221, 3.077892, 18.017036], [-0.403103, -0.155008, 19.086481], [0.413374, 2.369411, 19.086614], [1.951937, 4.170659, 20.262431], [-1.94089, 1.646867, 20.264076], [-0.383892, 3.449685, 21.379987], [0.395983, 0.928008, 21.375261], [-2.728344, 2.71291, 22.533387], [2.740421, 5.235202, 22.530343], [-0.385915, 8.473617, 0.548415], [0.397429, 5.955935, 0.556178], [1.954189, 2.690894, 1.704945], [-1.949321, 5.217194, 1.710948], [-0.376052, 7.01527, 2.833997], [-4.282864, 4.497457, 2.804945], [-2.757565, 6.301091, 4.018122], [2.725239, 3.749974, 3.950179], [-0.405118, 5.579143, 5.082445], [0.434662, 8.13144, 5.043597], [-0.402288, 6.329438, 16.772105], [0.41411, 3.806322, 16.77011], [1.94565, 5.595799, 15.526675], [2.75005, 3.0716, 15.526204], [-0.401967, 4.883563, 14.454151], [0.416028, 2.361862, 14.458992], [1.95436, 4.160464, 13.275374], [-1.940455, 1.636692, 13.278629], [-0.385366, 3.453767, 12.168453], [0.398488, 5.969856, 12.168353], [1.953024, 2.695143, 11.00868], [2.738818, 5.222952, 11.002621], [-0.393034, 1.983555, 9.895414], [0.402445, 4.511195, 9.884398], [1.947889, 6.299229, 8.717488], [2.726766, 3.758819, 8.767747], [-0.40186, 5.586996, 7.636101], [0.386554, 3.068391, 7.621061], [1.888617, 4.882593, 6.35925], [-1.991704, 7.446537, 6.357991], [-2.740237, 5.599758, 18.016657], [2.75115, 3.077546, 18.017609], [-0.402737, 4.892166, 19.085957], [0.41403, 7.414895, 19.085861], [-2.730536, 4.170839, 20.265199], [-1.940547, 6.693221, 20.263343], [4.299556, 3.452507, 21.378747], [0.394949, 5.975016, 21.377616], [1.954845, 2.713051, 22.534028], [-1.944763, 5.237835, 22.535074], [-0.385843, 3.43944, 0.556123], [0.397838, 0.911409, 0.554181], [1.961381, 7.739482, 1.712739], [2.73506, 5.218587, 1.711039], [-0.396487, 1.971949, 2.826282], [0.403009, 4.500355, 2.838646], [1.947909, 6.290844, 4.000922], [-1.939139, 3.779355, 4.017582], [-0.372206, 0.568652, 5.055557], [0.388194, 3.060751, 5.095906], [-0.401426, 1.283628, 16.770989], [-4.269396, 3.806109, 16.771469], [-2.737377, 5.595783, 15.525664], [-1.932561, 3.072431, 15.525752], [-0.40336, -0.160011, 14.455368], [0.414869, 7.408534, 14.457424], [-2.729037, 4.160813, 13.275946], [-1.941782, 6.685531, 13.274861], [-0.384227, 8.4876, 12.176487], [0.398173, 0.925641, 12.170962], [-2.722442, 2.696758, 11.00057], [-1.946144, 5.221693, 11.00239], [-0.373189, 7.026694, 9.888931], [-4.283871, 4.509923, 9.918516], [-2.758809, 6.310396, 8.699804], [-1.935945, 3.788703, 8.700249], [-0.370243, 0.573751, 7.663133], [0.435419, 8.138958, 7.678328], [-2.69016, 4.86531, 6.359219], [-1.938167, 2.346597, 6.359907], [3.895848, 4.047274, 6.360622]]}}, {"cell": "(11-22) twin boundary with one N", "site": "interstitial, with like sites only 2.60 Å apart, 5 neighbours at 1.91–1.98 Å and the next at 3.07", "energy_from_the_grain_eV": -0.692, "k_mesh": [5, 5, 2], "energy_eV": -471635.1840015953, "stress_GPa": [[-0.574, 0.0439, -0.0113], [0.0439, -1.33, 0.0946], [-0.0113, 0.0946, -2.6483]], "total_site_moment_bohr_magnetons": 0.0, "start_made_by": "relaxation in the learned potential PET-OMat", "start_angstrom": {"symbols": ["Ru", "Ru", "Ru", "Ru", "Ru", "Ru", "Ru", "Ru", "Ru", "Ru", "Ru", "Ru", "Ru", "Ru", "Ru", "Ru", "Ru", "Ru", "Ru", "Ru", "Ru", "Ru", "Ru", "Ru", "Ru", "Ru", "Ru", "Ru", "Ru", "Ru", "Ru", "Ru", "Ru", "Ru", "Ru", "Ru", "Ru", "Ru", "Ru", "Ru", "Ru", "Ru", "Ru", "Ru", "Ru", "Ru", "Ru", "Ru", "Ru", "Ru", "Ru", "Ru", "Ru", "Ru", "Ru", "Ru", "Ru", "Ru", "Ru", "Ru", "Ru", "Ru", "Ru", "Ru", "Ru", "Ru", "Ru", "Ru", "Ru", "Ru", "Ru", "Ru", "Ru", "Ru", "Ru", "Ru", "Ru", "Ru", "Ru", "Ru", "N"], "cell": [[4.682946, 5.046903, 0.0], [-4.682946, 5.046903, 0.0], [0.0, -1.429956, 23.09771]], "positions": [[1.940296, 5.600421, 18.018471], [-1.933413, 3.077379, 18.017941], [-0.405066, -0.153818, 19.085663], [0.411726, 2.369189, 19.084624], [1.949268, 4.171211, 20.262376], [-1.942244, 1.647928, 20.262592], [-0.386504, 3.45131, 21.376694], [0.394446, 0.92838, 21.374715], [-2.73017, 2.712299, 22.531215], [2.737326, 5.235633, 22.530649], [-0.385738, 8.479546, 0.550471], [0.396319, 5.957805, 0.55239], [1.952229, 2.694962, 1.709788], [-1.950839, 5.214942, 1.707002], [-0.400316, 7.02887, 2.816661], [-4.281243, 4.49996, 2.811535], [-2.738042, 6.306664, 3.99636], [2.727693, 3.765759, 4.00272], [-0.384894, 5.592378, 5.081176], [0.403359, 8.036797, 5.018937], [-0.405734, 6.329451, 16.771956], [0.411968, 3.805392, 16.771425], [1.94256, 5.591831, 15.527066], [2.746737, 3.068601, 15.526889], [-0.406255, 4.881979, 14.457961], [0.412702, 2.358149, 14.461065], [1.950194, 4.156544, 13.277512], [-1.944668, 1.633192, 13.278573], [-0.389109, 3.449703, 12.177526], [0.395116, 5.969276, 12.172809], [1.948673, 2.695178, 11.002316], [2.737532, 5.216991, 11.004061], [-0.386646, 1.989029, 9.907166], [0.397965, 4.507997, 9.894892], [1.95848, 6.29962, 8.710534], [2.727962, 3.772295, 8.715826], [-0.388284, 5.595638, 7.634314], [0.406845, 3.089818, 7.626037], [1.922492, 4.879149, 6.359251], [-1.919463, 7.384298, 6.35948], [-2.742368, 5.60057, 18.01851], [2.749556, 3.077351, 18.0178], [-0.405172, 4.893321, 19.085617], [0.412041, 7.416052, 19.084595], [-2.733746, 4.171264, 20.262508], [-1.941971, 6.694903, 20.262827], [4.296534, 3.451592, 21.375813], [0.393485, 5.97428, 21.375724], [1.953272, 2.7119, 22.531683], [-1.946727, 5.236948, 22.532495], [-0.387699, 3.437874, 0.547528], [0.394372, 0.910049, 0.552047], [1.956874, 7.740409, 1.704379], [2.737033, 5.217332, 1.708659], [-0.386551, 1.979971, 2.815097], [0.401796, 4.499855, 2.827052], [1.959755, 6.294292, 4.008212], [-1.9159, 3.778671, 3.991097], [-0.444839, 0.626409, 5.061649], [0.409065, 3.084279, 5.091096], [-0.405807, 1.282457, 16.771857], [-4.270684, 3.805503, 16.771619], [-2.740378, 5.592139, 15.527183], [-1.936643, 3.068635, 15.527159], [-0.40612, -0.164566, 14.459007], [0.411466, 7.404035, 14.459845], [-2.733314, 4.157049, 13.278003], [-1.945921, 6.681348, 13.276442], [-0.3873, 8.491342, 12.174231], [0.392752, 0.92144, 12.172728], [-2.729452, 2.693656, 11.00814], [-1.950501, 5.214611, 11.005399], [-0.400881, 7.037144, 9.907891], [-4.284539, 4.508428, 9.910306], [-2.741082, 6.313286, 8.720958], [-1.917419, 3.785089, 8.726796], [-0.447914, 0.635386, 7.65498], [0.399597, 8.034356, 7.702347], [-2.608029, 4.907092, 6.357115], [-1.921749, 2.35075, 6.358161], [-4.436656, 4.393485, 6.367485]]}, "relaxed_by_dft_angstrom": {"symbols": ["Ru", "Ru", "Ru", "Ru", "Ru", "Ru", "Ru", "Ru", "Ru", "Ru", "Ru", "Ru", "Ru", "Ru", "Ru", "Ru", "Ru", "Ru", "Ru", "Ru", "Ru", "Ru", "Ru", "Ru", "Ru", "Ru", "Ru", "Ru", "Ru", "Ru", "Ru", "Ru", "Ru", "Ru", "Ru", "Ru", "Ru", "Ru", "Ru", "Ru", "Ru", "Ru", "Ru", "Ru", "Ru", "Ru", "Ru", "Ru", "Ru", "Ru", "Ru", "Ru", "Ru", "Ru", "Ru", "Ru", "Ru", "Ru", "Ru", "Ru", "Ru", "Ru", "Ru", "Ru", "Ru", "Ru", "Ru", "Ru", "Ru", "Ru", "Ru", "Ru", "Ru", "Ru", "Ru", "Ru", "Ru", "Ru", "Ru", "Ru", "N"], "cell": [[4.682946, 5.046903, 0.0], [-4.682946, 5.046903, 0.0], [0.0, -1.429956, 23.09771]], "positions": [[1.938731, 5.599905, 18.01649], [-1.935587, 3.077231, 18.018276], [-0.407214, -0.155738, 19.085074], [0.408779, 2.368115, 19.085454], [1.946957, 4.169413, 20.260522], [-1.945166, 1.646178, 20.262334], [-0.38823, 3.448085, 21.377143], [0.392818, 0.926932, 21.373218], [-2.734309, 2.712026, 22.530157], [2.734359, 5.234531, 22.52848], [-0.388282, 8.478007, 0.549123], [0.394141, 5.958288, 0.554179], [1.947612, 2.690241, 1.708183], [-1.957706, 5.212462, 1.707099], [-0.410591, 7.022259, 2.811339], [-4.289855, 4.489656, 2.819568], [-2.742817, 6.311093, 4.000421], [2.723771, 3.764793, 3.998862], [-0.382459, 5.596375, 5.070237], [0.400576, 8.036878, 5.019357], [-0.406444, 6.329348, 16.773082], [0.409599, 3.806587, 16.770211], [1.941827, 5.59384, 15.528551], [2.746111, 3.070569, 15.525924], [-0.406386, 4.881078, 14.457128], [0.412866, 2.360627, 14.460953], [1.94727, 4.158238, 13.27777], [-1.945372, 1.635558, 13.280744], [-0.390528, 3.451466, 12.176918], [0.394904, 5.971612, 12.170271], [1.947643, 2.69398, 11.005765], [2.737298, 5.222903, 11.004937], [-0.381023, 1.988206, 9.911058], [0.400702, 4.512823, 9.893791], [1.965035, 6.302106, 8.716622], [2.725991, 3.77378, 8.719096], [-0.378741, 5.6036, 7.647763], [0.408008, 3.085999, 7.623071], [1.923279, 4.882365, 6.359684], [-1.928625, 7.384529, 6.359985], [-2.743735, 5.599855, 18.016924], [2.746763, 3.076828, 18.01654], [-0.406642, 4.89161, 19.085292], [0.409727, 7.414927, 19.084797], [-2.735842, 4.170704, 20.262633], [-1.944222, 6.692587, 20.262835], [4.295776, 3.453524, 21.377368], [0.390044, 5.972204, 21.376681], [1.947905, 2.710531, 22.530562], [-1.948046, 5.2382, 22.531321], [-0.391993, 3.43746, 0.547434], [0.394088, 0.905488, 0.5503], [1.953123, 7.738758, 1.700643], [2.733224, 5.218596, 1.708765], [-0.384256, 1.97716, 2.810919], [0.400469, 4.501513, 2.828708], [1.962404, 6.293315, 4.001365], [-1.918433, 3.778325, 3.986492], [-0.472392, 0.635535, 5.055756], [0.408585, 3.078989, 5.095136], [-0.405666, 1.281968, 16.772519], [-4.273363, 3.804223, 16.772431], [-2.74302, 5.595087, 15.528502], [-1.937993, 3.071414, 15.528388], [-0.406431, -0.159065, 14.45665], [0.40999, 7.405263, 14.458578], [-2.734146, 4.159156, 13.279717], [-1.945625, 6.685467, 13.279467], [-0.386847, 8.490804, 12.175262], [0.395773, 0.919438, 12.174826], [-2.730164, 2.695393, 11.013186], [-1.953557, 5.216504, 11.006936], [-0.407769, 7.033354, 9.91128], [-4.289836, 4.500852, 9.903274], [-2.742323, 6.319377, 8.7183], [-1.914207, 3.786426, 8.73287], [-0.466583, 0.639398, 7.660791], [0.401108, 8.042599, 7.699373], [-2.509463, 4.844755, 6.360906], [-1.918925, 2.344978, 6.360678], [-4.374944, 4.442291, 6.357431]]}}, {"cell": "(11-22) twin boundary with one N", "site": "interstitial, 5 neighbours at 1.93–2.03 Å and the next at 2.71", "energy_from_the_grain_eV": -0.448, "k_mesh": [5, 5, 2], "energy_eV": -471634.9380125764, "stress_GPa": [[-0.0426, -0.0317, 0.246], [-0.0317, -0.7417, 0.2461], [0.246, 0.2461, -2.701]], "total_site_moment_bohr_magnetons": 0.0, "start_made_by": "relaxation in the learned potential PET-OMat", "start_angstrom": {"symbols": ["Ru", "Ru", "Ru", "Ru", "Ru", "Ru", "Ru", "Ru", "Ru", "Ru", "Ru", "Ru", "Ru", "Ru", "Ru", "Ru", "Ru", "Ru", "Ru", "Ru", "Ru", "Ru", "Ru", "Ru", "Ru", "Ru", "Ru", "Ru", "Ru", "Ru", "Ru", "Ru", "Ru", "Ru", "Ru", "Ru", "Ru", "Ru", "Ru", "Ru", "Ru", "Ru", "Ru", "Ru", "Ru", "Ru", "Ru", "Ru", "Ru", "Ru", "Ru", "Ru", "Ru", "Ru", "Ru", "Ru", "Ru", "Ru", "Ru", "Ru", "Ru", "Ru", "Ru", "Ru", "Ru", "Ru", "Ru", "Ru", "Ru", "Ru", "Ru", "Ru", "Ru", "Ru", "Ru", "Ru", "Ru", "Ru", "Ru", "Ru", "N"], "cell": [[4.682946, 5.046903, 0.0], [-4.682946, 5.046903, 0.0], [0.0, -1.429956, 23.09771]], "positions": [[1.944965, 5.599442, 18.014922], [-1.928798, 3.076528, 18.014793], [-0.399409, -0.155023, 19.082893], [0.417706, 2.368557, 19.081816], [1.957169, 4.169783, 20.260117], [-1.934812, 1.647033, 20.260211], [-0.376775, 3.44986, 21.375763], [0.403276, 0.927876, 21.372632], [-2.718912, 2.710899, 22.530944], [2.749903, 5.239064, 22.527271], [-0.374943, 8.47356, 0.548137], [0.411322, 5.956884, 0.550431], [1.960469, 2.680613, 1.694016], [-1.935129, 5.222209, 1.716094], [-0.363426, 7.012113, 2.821938], [-4.251563, 4.5062, 2.791579], [-2.747308, 6.292258, 4.016613], [2.723871, 3.804371, 3.941664], [-0.384933, 5.595826, 5.097956], [0.503201, 8.127699, 5.085432], [-0.404323, 6.328697, 16.767283], [0.413792, 3.804829, 16.767192], [1.941087, 5.592585, 15.522844], [2.7452, 3.068797, 15.523056], [-0.408692, 4.88204, 14.453387], [0.409342, 2.357426, 14.454073], [1.945808, 4.158069, 13.27294], [-1.949006, 1.634903, 13.272747], [-0.395475, 3.445113, 12.166856], [0.388804, 5.96853, 12.167532], [1.943925, 2.695421, 11.003138], [2.726446, 5.222132, 11.000411], [-0.398887, 1.980643, 9.881775], [0.386225, 4.506445, 9.890784], [1.925073, 6.300097, 8.700635], [2.73852, 3.7849, 8.738909], [-0.413488, 5.593783, 7.640468], [0.376909, 3.075552, 7.628654], [1.902613, 4.880892, 6.417686], [-1.972523, 7.344388, 6.471613], [-2.737909, 5.599325, 18.014804], [2.75416, 3.076501, 18.014446], [-0.399392, 4.892001, 19.083134], [0.417543, 7.415175, 19.081121], [-2.72607, 4.170505, 20.260444], [-1.934576, 6.693774, 20.259634], [4.304853, 3.450773, 21.37404], [0.402838, 5.972674, 21.374412], [1.966175, 2.711181, 22.531574], [-1.933761, 5.232012, 22.528759], [-0.375741, 3.438585, 0.552053], [0.398533, 0.905836, 0.550123], [1.976081, 7.739993, 1.71248], [2.7505, 5.210148, 1.714372], [-0.379639, 1.981198, 2.829787], [0.424643, 4.504083, 2.837218], [1.939817, 6.324516, 4.000628], [-1.920249, 3.785299, 4.031118], [-0.327328, 0.601481, 5.056311], [0.388121, 3.075351, 5.099816], [-0.404203, 1.282006, 16.767433], [-4.269151, 3.804895, 16.767303], [-2.742073, 5.592391, 15.522399], [-1.937937, 3.068979, 15.523037], [-0.408996, -0.164792, 14.453322], [0.40933, 7.404257, 14.453954], [-2.736951, 4.158379, 13.271565], [-1.949751, 6.681013, 13.272142], [-0.395109, 8.492827, 12.167506], [0.38782, 0.923203, 12.167061], [-2.738937, 2.698527, 11.002332], [-1.954759, 5.218361, 10.999815], [-0.393749, 7.028389, 9.893536], [-4.299159, 4.504418, 9.893611], [-2.77025, 6.310068, 8.716301], [-1.946326, 3.780378, 8.709678], [-0.406938, 0.569444, 7.654938], [0.413198, 8.120858, 7.654522], [-2.736326, 4.869833, 6.387459], [-1.944837, 2.357557, 6.363072], [3.519794, 3.959684, 5.719293]]}, "relaxed_by_dft_angstrom": {"symbols": ["Ru", "Ru", "Ru", "Ru", "Ru", "Ru", "Ru", "Ru", "Ru", "Ru", "Ru", "Ru", "Ru", "Ru", "Ru", "Ru", "Ru", "Ru", "Ru", "Ru", "Ru", "Ru", "Ru", "Ru", "Ru", "Ru", "Ru", "Ru", "Ru", "Ru", "Ru", "Ru", "Ru", "Ru", "Ru", "Ru", "Ru", "Ru", "Ru", "Ru", "Ru", "Ru", "Ru", "Ru", "Ru", "Ru", "Ru", "Ru", "Ru", "Ru", "Ru", "Ru", "Ru", "Ru", "Ru", "Ru", "Ru", "Ru", "Ru", "Ru", "Ru", "Ru", "Ru", "Ru", "Ru", "Ru", "Ru", "Ru", "Ru", "Ru", "Ru", "Ru", "Ru", "Ru", "Ru", "Ru", "Ru", "Ru", "Ru", "Ru", "N"], "cell": [[4.682946, 5.046903, 0.0], [-4.682946, 5.046903, 0.0], [0.0, -1.429956, 23.09771]], "positions": [[1.945307, 5.603228, 18.013336], [-1.929262, 3.079895, 18.014371], [-0.400319, -0.153856, 19.083118], [0.415488, 2.372608, 19.0835], [1.955663, 4.174259, 20.256158], [-1.935533, 1.649056, 20.259336], [-0.377127, 3.453747, 21.378003], [0.401498, 0.931208, 21.371039], [-2.723828, 2.717481, 22.527435], [2.748108, 5.245109, 22.518613], [-0.375749, 8.475405, 0.547553], [0.410028, 5.961758, 0.548488], [1.956879, 2.679615, 1.67363], [-1.939117, 5.232546, 1.709775], [-0.365355, 7.016167, 2.827508], [-4.252106, 4.519018, 2.799383], [-2.746492, 6.303781, 4.013472], [2.694627, 3.810353, 3.882588], [-0.379805, 5.603609, 5.104948], [0.543848, 8.12038, 5.103542], [-0.405416, 6.327815, 16.769147], [0.411962, 3.806201, 16.769697], [1.940902, 5.591783, 15.525578], [2.744232, 3.069034, 15.524724], [-0.408779, 4.879981, 14.455986], [0.409822, 2.35643, 14.455718], [1.944746, 4.155895, 13.274719], [-1.948578, 1.631043, 13.276429], [-0.393429, 3.441139, 12.16961], [0.388056, 5.964494, 12.169846], [1.948296, 2.692268, 11.00968], [2.729587, 5.216507, 11.005601], [-0.399054, 1.973989, 9.891132], [0.391859, 4.502895, 9.89232], [1.92707, 6.297496, 8.705069], [2.7452, 3.778545, 8.74187], [-0.418289, 5.579373, 7.645339], [0.381768, 3.069823, 7.631299], [1.917494, 4.879732, 6.420712], [-1.99007, 7.348469, 6.490437], [-2.738034, 5.601174, 18.014507], [2.753043, 3.079715, 18.013115], [-0.400569, 4.89283, 19.082198], [0.416002, 7.417048, 19.079873], [-2.727374, 4.173432, 20.258494], [-1.935815, 6.697675, 20.25821], [4.303494, 3.455466, 21.370729], [0.399895, 5.978437, 21.372832], [1.962894, 2.717659, 22.526632], [-1.932755, 5.237589, 22.521854], [-0.381019, 3.442457, 0.552344], [0.398237, 0.907943, 0.548451], [1.97546, 7.749706, 1.707552], [2.747571, 5.216847, 1.706954], [-0.378389, 1.979902, 2.831235], [0.427876, 4.51567, 2.841158], [1.942741, 6.331373, 3.98841], [-1.916938, 3.80027, 4.02542], [-0.332617, 0.602746, 5.065545], [0.393135, 3.084085, 5.105368], [-0.40273, 1.283075, 16.767045], [-4.271158, 3.804301, 16.768571], [-2.742895, 5.591681, 15.525129], [-1.938899, 3.067469, 15.524684], [-0.409069, -0.165386, 14.456582], [0.409677, 7.403749, 14.455637], [-2.736, 4.154205, 13.275395], [-1.94926, 6.678331, 13.277077], [-0.395043, 8.486203, 12.172265], [0.38947, 0.916035, 12.170762], [-2.736981, 2.695151, 11.006176], [-1.95219, 5.21158, 11.009415], [-0.39488, 7.014358, 9.901001], [-4.299986, 4.496343, 9.898257], [-2.771817, 6.302034, 8.737956], [-1.946582, 3.781229, 8.713276], [-0.409225, 0.569328, 7.665096], [0.425478, 8.107918, 7.654083], [-2.732604, 4.877763, 6.399763], [-1.935064, 2.359225, 6.365345], [3.499302, 3.897188, 5.638653]]}}, {"cell": "clean Σ7(0001) twist boundary", "k_mesh": [5, 5, 1], "energy_eV": -494812.4085025816, "stress_GPa": [[0.6578, 0.0154, 0.0758], [0.0154, 0.58, 0.4806], [0.0758, 0.4806, -0.583]], "total_site_moment_bohr_magnetons": 0.0, "start_made_by": "relaxation in the learned potential PET-OMat", "start_angstrom": {"symbols": ["Ru", "Ru", "Ru", "Ru", "Ru", "Ru", "Ru", "Ru", "Ru", "Ru", "Ru", "Ru", "Ru", "Ru", "Ru", "Ru", "Ru", "Ru", "Ru", "Ru", "Ru", "Ru", "Ru", "Ru", "Ru", "Ru", "Ru", "Ru", "Ru", "Ru", "Ru", "Ru", "Ru", "Ru", "Ru", "Ru", "Ru", "Ru", "Ru", "Ru", "Ru", "Ru", "Ru", "Ru", "Ru", "Ru", "Ru", "Ru", "Ru", "Ru", "Ru", "Ru", "Ru", "Ru", "Ru", "Ru", "Ru", "Ru", "Ru", "Ru", "Ru", "Ru", "Ru", "Ru", "Ru", "Ru", "Ru", "Ru", "Ru", "Ru", "Ru", "Ru", "Ru", "Ru", "Ru", "Ru", "Ru", "Ru", "Ru", "Ru", "Ru", "Ru", "Ru", "Ru"], "cell": [[6.75925, 2.341473, 0.0], [1.35185, 7.024419, 0.0], [0.225308, 2.809767, 25.827049]], "positions": [[0.902868, 3.211576, 22.634739], [6.273424, 4.771866, 20.570507], [2.272997, 5.568204, 22.641307], [0.995891, 4.755861, 20.528429], [3.634771, 7.895809, 22.659712], [2.262351, 7.191777, 20.583], [4.953037, 10.230827, 22.644286], [3.587868, 9.466134, 20.482817], [4.951775, 5.563034, 22.679891], [3.578474, 4.743721, 20.551294], [6.321469, 7.865378, 22.657082], [4.992962, 7.099325, 20.512741], [7.659033, 10.244788, 22.645814], [6.302421, 9.418321, 20.603267], [0.686711, 0.401295, 1.081702], [7.665914, 11.79725, 24.779835], [2.037118, 2.747386, 1.080806], [0.915997, 4.772589, 24.774962], [3.38613, 5.085299, 1.077103], [2.259016, 7.119687, 24.779676], [4.741876, 7.427949, 1.081066], [3.609691, 9.457248, 24.762253], [4.742724, 2.742212, 1.099537], [3.611227, 4.769961, 24.778631], [6.094287, 5.078427, 1.082655], [4.96678, 7.113478, 24.78574], [7.437415, 7.425723, 1.085965], [6.316775, 9.451075, 24.780367], [2.073836, 7.429092, 5.292091], [7.447708, 8.988986, 3.225661], [2.058842, 2.777042, 5.256673], [0.695641, 1.953935, 3.215358], [3.355308, 5.101786, 5.345286], [2.030174, 4.332796, 3.208727], [4.771797, 7.448068, 5.310386], [3.399852, 6.637977, 3.18046], [4.764372, 2.740607, 5.386003], [3.401707, 1.964692, 3.215275], [6.095573, 5.000514, 5.281654], [4.718445, 4.304192, 3.206577], [7.356886, 7.44464, 5.325313], [6.078654, 6.628881, 3.219114], [1.527866, 5.028132, 16.110754], [6.664718, 7.181141, 18.223745], [4.035603, 4.066397, 16.116173], [2.498455, 3.848061, 18.25843], [7.931295, 10.066205, 16.132493], [6.378504, 9.893301, 18.171444], [3.668701, 6.715937, 16.137154], [2.118374, 6.446765, 18.192878], [6.184978, 5.710265, 16.138042], [4.672639, 5.524188, 18.300774], [3.288831, 9.412189, 16.096887], [0.430285, 2.116533, 18.216664], [5.777623, 8.407314, 16.131516], [4.251338, 8.155354, 18.227038], [1.547048, 5.052375, 11.862162], [6.749485, 7.171768, 13.999498], [4.0543, 4.053639, 11.860983], [2.508498, 3.827598, 13.985798], [7.913766, 10.072383, 11.869683], [6.371462, 9.851587, 13.999765], [3.662779, 6.722991, 11.852136], [2.12053, 6.497933, 13.99763], [6.176185, 5.726581, 11.863688], [4.634583, 5.501326, 14.008517], [1.924368, 2.37216, 11.861516], [0.383234, 2.151433, 13.992624], [5.788143, 8.395804, 11.874574], [4.242523, 8.169536, 14.001038], [1.635983, 5.043784, 7.643166], [6.769664, 7.19568, 9.746989], [4.04586, 4.058929, 7.639888], [2.518893, 3.815795, 9.731402], [7.87046, 10.105978, 7.635613], [5.010824, 2.811502, 9.765272], [3.630803, 6.701983, 7.554616], [2.112703, 6.516207, 9.725546], [6.170389, 5.782035, 7.66414], [4.627182, 5.50647, 9.725727], [1.912656, 2.330351, 7.690208], [0.361871, 2.15711, 9.729363], [5.796156, 8.373907, 7.608014], [4.259148, 8.157594, 9.742872]]}, "relaxed_by_dft_angstrom": {"symbols": ["Ru", "Ru", "Ru", "Ru", "Ru", "Ru", "Ru", "Ru", "Ru", "Ru", "Ru", "Ru", "Ru", "Ru", "Ru", "Ru", "Ru", "Ru", "Ru", "Ru", "Ru", "Ru", "Ru", "Ru", "Ru", "Ru", "Ru", "Ru", "Ru", "Ru", "Ru", "Ru", "Ru", "Ru", "Ru", "Ru", "Ru", "Ru", "Ru", "Ru", "Ru", "Ru", "Ru", "Ru", "Ru", "Ru", "Ru", "Ru", "Ru", "Ru", "Ru", "Ru", "Ru", "Ru", "Ru", "Ru", "Ru", "Ru", "Ru", "Ru", "Ru", "Ru", "Ru", "Ru", "Ru", "Ru", "Ru", "Ru", "Ru", "Ru", "Ru", "Ru", "Ru", "Ru", "Ru", "Ru", "Ru", "Ru", "Ru", "Ru", "Ru", "Ru", "Ru", "Ru"], "cell": [[6.75925, 2.341473, 0.0], [1.35185, 7.024419, 0.0], [0.225308, 2.809767, 25.827049]], "positions": [[0.908792, 3.205476, 22.630252], [6.289533, 4.764894, 20.567296], [2.272858, 5.557547, 22.635755], [0.986373, 4.737231, 20.539075], [3.629604, 7.889319, 22.662644], [2.272736, 7.161603, 20.574546], [4.957556, 10.221301, 22.638516], [3.597254, 9.46409, 20.501941], [4.958827, 5.553173, 22.67764], [3.583399, 4.739599, 20.54551], [6.322589, 7.866634, 22.65319], [4.987436, 7.086538, 20.51908], [7.662405, 10.235023, 22.640287], [6.300674, 9.409823, 20.586335], [0.688528, 0.401273, 1.095444], [7.66629, 11.79822, 24.766783], [2.039298, 2.750667, 1.087625], [0.918363, 4.769259, 24.771678], [3.388663, 5.08893, 1.098839], [2.262864, 7.117142, 24.771539], [4.740085, 7.43395, 1.097937], [3.609862, 9.453592, 24.751876], [4.745325, 2.746498, 1.110454], [3.615456, 4.765013, 24.762643], [6.093595, 5.081548, 1.091955], [4.967098, 7.110065, 24.763826], [7.437149, 7.429977, 1.088748], [6.317033, 9.448626, 24.774463], [2.062757, 7.436791, 5.297872], [7.445714, 8.995305, 3.231039], [2.064392, 2.788939, 5.275507], [0.695929, 1.963811, 3.220875], [3.366294, 5.114991, 5.339251], [2.032436, 4.332841, 3.21257], [4.76922, 7.453279, 5.315918], [3.395908, 6.647746, 3.182224], [4.759841, 2.743291, 5.36512], [3.399234, 1.97564, 3.221279], [6.088373, 5.031912, 5.288662], [4.727035, 4.310366, 3.203161], [7.369325, 7.462649, 5.316503], [6.082201, 6.64078, 3.224191], [1.530126, 5.043136, 16.115482], [6.673588, 7.184978, 18.225622], [4.039669, 4.070057, 16.118487], [2.489797, 3.851593, 18.252466], [7.925754, 10.073951, 16.134712], [6.375124, 9.906801, 18.189666], [3.66809, 6.725406, 16.140739], [2.125283, 6.468551, 18.201953], [6.18271, 5.722132, 16.143165], [4.661313, 5.544233, 18.273199], [3.285354, 9.416169, 16.100107], [0.416734, 2.141605, 18.21412], [5.780229, 8.416187, 16.133762], [4.257736, 8.169572, 18.232619], [1.549224, 5.049625, 11.85374], [6.744457, 7.173854, 14.006943], [4.054473, 4.050647, 11.844917], [2.507241, 3.82872, 14.003605], [7.910844, 10.067573, 11.860994], [6.368734, 9.854477, 14.011397], [3.661501, 6.720672, 11.840802], [2.120823, 6.497823, 14.005657], [6.172593, 5.725614, 11.855891], [4.633011, 5.502563, 14.019895], [1.923936, 2.368489, 11.849815], [0.383732, 2.155296, 13.99988], [5.786143, 8.393932, 11.855855], [4.23963, 8.171379, 14.016644], [1.622238, 5.03875, 7.640122], [6.764555, 7.179211, 9.741753], [4.036976, 4.044691, 7.632622], [2.513121, 3.805672, 9.728886], [7.878681, 10.081303, 7.640669], [5.010843, 2.807336, 9.762901], [3.637635, 6.68282, 7.584277], [2.112224, 6.502581, 9.719521], [6.159208, 5.759993, 7.656279], [4.624528, 5.495915, 9.721134], [1.912095, 2.314523, 7.671173], [0.364678, 2.149043, 9.725783], [5.803502, 8.370088, 7.613211], [4.252063, 8.153317, 9.739669]]}}, {"cell": "Σ7(0001) twist boundary with one N", "site": "interstitial, 6 neighbours at 2.04–2.05 Å and the next at 3.31", "energy_from_the_grain_eV": -2.051, "k_mesh": [5, 5, 1], "energy_eV": -495197.3477584946, "stress_GPa": [[-0.754, 0.016, 0.1513], [0.016, -0.9025, 0.2349], [0.1513, 0.2349, -2.7301]], "total_site_moment_bohr_magnetons": 0.0, "start_made_by": "relaxation in the learned potential PET-OMat", "start_angstrom": {"symbols": ["Ru", "Ru", "Ru", "Ru", "Ru", "Ru", "Ru", "Ru", "Ru", "Ru", "Ru", "Ru", "Ru", "Ru", "Ru", "Ru", "Ru", "Ru", "Ru", "Ru", "Ru", "Ru", "Ru", "Ru", "Ru", "Ru", "Ru", "Ru", "Ru", "Ru", "Ru", "Ru", "Ru", "Ru", "Ru", "Ru", "Ru", "Ru", "Ru", "Ru", "Ru", "Ru", "Ru", "Ru", "Ru", "Ru", "Ru", "Ru", "Ru", "Ru", "Ru", "Ru", "Ru", "Ru", "Ru", "Ru", "Ru", "Ru", "Ru", "Ru", "Ru", "Ru", "Ru", "Ru", "Ru", "Ru", "Ru", "Ru", "Ru", "Ru", "Ru", "Ru", "Ru", "Ru", "Ru", "Ru", "Ru", "Ru", "Ru", "Ru", "Ru", "Ru", "Ru", "Ru", "N"], "cell": [[6.75925, 2.341473, 0.0], [1.35185, 7.024419, 0.0], [0.225308, 2.809767, 25.827049]], "positions": [[1.034524, 3.130592, 22.669566], [6.417517, 4.738239, 20.644227], [2.387853, 5.459385, 22.668224], [1.074358, 4.625631, 20.550056], [3.753421, 7.816346, 22.701532], [2.456179, 7.007805, 20.64094], [5.086169, 10.141428, 22.66752], [3.757934, 9.441863, 20.556277], [5.072627, 5.479095, 22.697538], [3.671203, 4.66626, 20.534048], [6.435798, 7.788553, 22.695133], [5.080947, 7.021076, 20.530502], [7.793065, 10.145992, 22.708773], [6.407009, 9.30853, 20.631687], [0.805308, 0.319395, 1.12241], [7.785461, 11.720382, 24.802249], [2.162885, 2.667941, 1.113423], [1.037676, 4.68538, 24.803808], [3.509129, 5.007895, 1.128291], [2.38953, 7.030938, 24.807771], [4.859837, 7.351122, 1.116863], [3.732035, 9.376274, 24.790834], [4.862623, 2.668833, 1.134192], [3.73494, 4.683865, 24.788174], [6.214279, 4.998033, 1.120977], [5.086187, 7.028377, 24.791045], [7.559013, 7.346717, 1.110316], [6.436313, 9.366543, 24.808481], [2.139537, 7.357387, 5.322532], [7.555128, 8.915779, 3.24441], [2.209986, 2.698115, 5.289716], [0.819718, 1.881079, 3.240024], [3.477841, 5.051564, 5.318769], [2.151775, 4.243357, 3.239972], [4.880324, 7.34336, 5.353555], [3.5137, 6.580704, 3.202089], [4.871774, 2.697709, 5.384131], [3.523752, 1.879565, 3.230648], [6.227435, 4.938036, 5.322956], [4.854095, 4.233403, 3.236324], [7.511135, 7.365035, 5.287669], [6.19473, 6.556289, 3.227817], [1.41721, 5.128684, 16.093589], [6.576947, 7.235796, 18.248871], [3.91549, 4.157599, 16.091434], [2.376437, 3.915449, 18.258253], [7.788894, 10.164317, 16.075115], [6.187861, 9.974071, 18.156432], [3.546777, 6.8161, 16.117876], [2.010317, 6.546058, 18.148305], [6.056744, 5.824717, 16.119512], [4.510145, 5.674015, 18.220879], [3.179378, 9.499056, 16.091979], [0.300025, 2.298016, 18.137311], [5.665716, 8.492774, 16.116006], [4.185723, 8.229151, 18.252964], [1.428567, 5.137522, 11.842667], [6.625171, 7.261089, 13.9894], [3.93292, 4.13554, 11.835571], [2.385728, 3.914781, 13.990694], [7.792584, 10.155967, 11.853628], [6.241995, 9.939263, 13.988799], [3.545923, 6.8085, 11.828532], [2.002946, 6.58511, 13.983047], [6.052238, 5.817058, 11.841516], [4.51235, 5.593296, 13.99398], [1.803571, 2.459209, 11.839165], [0.265924, 2.248704, 13.980613], [5.665435, 8.48083, 11.836163], [4.123635, 8.25766, 13.997544], [1.496599, 5.144767, 7.66421], [6.645985, 7.261684, 9.720084], [3.925807, 4.08963, 7.646832], [2.392473, 3.893411, 9.725196], [7.782555, 10.164278, 7.613212], [4.906932, 2.898318, 9.760158], [3.557674, 6.773574, 7.590698], [1.998512, 6.600072, 9.729885], [6.013793, 5.876213, 7.620302], [4.507028, 5.57425, 9.71396], [1.774464, 2.416927, 7.669728], [0.235753, 2.23736, 9.730262], [5.665915, 8.454012, 7.643039], [4.119864, 8.245188, 9.724502], [7.790973, 10.154934, 19.393842]]}, "relaxed_by_dft_angstrom": {"symbols": ["Ru", "Ru", "Ru", "Ru", "Ru", "Ru", "Ru", "Ru", "Ru", "Ru", "Ru", "Ru", "Ru", "Ru", "Ru", "Ru", "Ru", "Ru", "Ru", "Ru", "Ru", "Ru", "Ru", "Ru", "Ru", "Ru", "Ru", "Ru", "Ru", "Ru", "Ru", "Ru", "Ru", "Ru", "Ru", "Ru", "Ru", "Ru", "Ru", "Ru", "Ru", "Ru", "Ru", "Ru", "Ru", "Ru", "Ru", "Ru", "Ru", "Ru", "Ru", "Ru", "Ru", "Ru", "Ru", "Ru", "Ru", "Ru", "Ru", "Ru", "Ru", "Ru", "Ru", "Ru", "Ru", "Ru", "Ru", "Ru", "Ru", "Ru", "Ru", "Ru", "Ru", "Ru", "Ru", "Ru", "Ru", "Ru", "Ru", "Ru", "Ru", "Ru", "Ru", "Ru", "N"], "cell": [[6.75925, 2.341473, 0.0], [1.35185, 7.024419, 0.0], [0.225308, 2.809767, 25.827049]], "positions": [[1.027091, 3.141868, 22.672661], [6.412067, 4.756832, 20.644357], [2.391322, 5.475307, 22.670347], [1.083735, 4.646899, 20.554093], [3.759263, 7.823177, 22.694584], [2.449127, 7.024844, 20.64484], [5.081228, 10.150312, 22.67191], [3.74686, 9.443284, 20.547529], [5.068775, 5.4933, 22.6947], [3.66727, 4.670945, 20.552036], [6.433603, 7.79158, 22.69262], [5.08462, 7.034257, 20.527333], [7.790889, 10.159649, 22.703593], [6.398207, 9.323433, 20.644721], [0.804632, 0.327673, 1.121334], [7.785281, 11.725974, 24.80262], [2.165514, 2.673745, 1.112737], [1.035208, 4.695131, 24.803045], [3.511717, 5.013813, 1.120411], [2.387504, 7.041448, 24.809905], [4.862643, 7.35509, 1.115035], [3.73242, 9.384757, 24.791862], [4.86536, 2.675559, 1.131971], [3.734177, 4.694054, 24.794295], [6.216957, 5.003504, 1.12054], [5.086746, 7.036415, 24.791636], [7.559711, 7.353154, 1.11567], [6.439678, 9.374735, 24.806264], [2.157009, 7.366844, 5.324348], [7.562549, 8.91961, 3.245457], [2.217079, 2.700736, 5.287132], [0.825472, 1.887128, 3.240517], [3.492384, 5.04575, 5.324884], [2.155103, 4.251186, 3.24041], [4.881359, 7.348212, 5.33784], [3.517887, 6.580646, 3.201053], [4.889576, 2.699754, 5.382405], [3.526536, 1.886609, 3.227072], [6.231976, 4.933338, 5.320256], [4.856037, 4.236495, 3.238812], [7.504755, 7.374358, 5.309821], [6.203015, 6.561158, 3.228141], [1.415909, 5.110308, 16.096544], [6.567648, 7.232015, 18.233154], [3.910093, 4.14979, 16.095514], [2.384745, 3.911876, 18.262542], [7.794053, 10.153152, 16.078536], [6.182985, 9.948919, 18.143433], [3.547249, 6.800159, 16.115787], [2.016392, 6.523286, 18.14456], [6.062725, 5.808604, 16.1178], [4.524059, 5.653797, 18.238011], [3.182485, 9.493867, 16.096347], [0.309217, 2.286914, 18.145915], [5.660745, 8.484478, 16.113892], [4.180927, 8.215642, 18.236572], [1.424123, 5.132004, 11.842423], [6.626964, 7.252732, 13.985776], [3.93122, 4.127677, 11.840068], [2.384745, 3.906877, 13.989961], [7.791125, 10.149842, 11.843215], [6.242948, 9.931495, 13.990325], [3.542766, 6.799618, 11.833467], [1.999175, 6.577147, 13.986749], [6.052431, 5.809074, 11.845646], [4.512041, 5.584673, 13.992008], [1.799603, 2.453371, 11.842279], [0.265842, 2.235653, 13.981827], [5.662598, 8.475987, 11.839214], [4.123674, 8.249638, 13.989748], [1.493348, 5.136455, 7.657242], [6.642672, 7.261764, 9.719147], [3.924758, 4.099483, 7.646377], [2.388642, 3.889549, 9.726959], [7.767349, 10.169208, 7.611045], [4.89998, 2.893317, 9.759944], [3.551183, 6.781153, 7.586226], [1.993183, 6.595979, 9.731081], [6.012726, 5.868028, 7.640221], [4.501298, 5.571654, 9.71526], [1.766644, 2.412209, 7.666701], [0.233742, 2.233135, 9.730428], [5.661304, 8.448856, 7.630002], [4.118214, 8.240147, 9.719441], [7.789856, 10.156727, 19.389039]]}}], "run_times": ["r²SCAN lattice constants in the DFT code (2 atoms): 54 s on 16 vCPUs (Intel Xeon).", "r²SCAN equation of state in the DFT code (2 atoms): 19 s on 16 vCPUs (AMD EPYC).", "vibrations with the learned potential PET-OMat (96 atoms): 56 s on 16 vCPUs (AMD EPYC).", "search for sites, and vibrations, with the learned potential PET-OMat, 4 runs (80 to 96 atoms): 186 to 234 s each on 16 vCPUs (AMD EPYC).", "r²SCAN relaxation, 13 runs (80 to 97 atoms): 39 to 878 s each on 16 vCPUs (AMD EPYC, Intel Xeon).", "search for the boundary's structure with the learned potential PET-OMat, 3 runs (80 to 88 atoms): 65 to 67 s each on 16 vCPUs (AMD EPYC)."]}